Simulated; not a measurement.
{"material": "C in Ni at 650 K", "family": "solutes at the grain boundaries of a chip's metals", "design": {"metal": "Ni", "solute": "C", "kelvin": 650}, "subject": "A solute's segregation to high-angle grain boundaries of a metal", "method": "The DFT code: r²SCAN with PAW at 420 eV and Gaussian smearing of 0.2 eV, extrapolated to none, with spin where the host is Ni, and a starting spin on solutes that may keep one. One solute lies in a cube of 108 atoms, or at one of three high-angle boundaries in a periodic bicrystal of 88 to 100. The learned potential PET-OMat (or PET-MAD, for O and F in Ni) picks up to four sites at each, and DFT relaxes them. The boundaries' widths, the harmonic vibrations and the thermal expansion come from such a potential. White and Coghlan's isotherm combines the sites. Each energy is corrected, from DFT's stress, for the strain that the cell would release if the grain could swell or the boundary widen. The boundary's stiffness is the potential's.", "check_against_measurements": {"summary": "Fourteen pairs, eleven in Cu or Ni and one each in Al, Pt and Nb, were compared with tracer diffusion, Auger spectra, microanalysis and boundary energies (among them Divinski and co-workers' on Ag, Bi, Ge and Ni in Cu), whose methods can differ by 0.3 eV, and by 0.9 for Fe in Cu. The change between two solutes, which was tested only in Cu and Ni, was 0.28 eV off, against 0.46 for predicting no change (in Cu alone, 0.27 against 0.34), with 17 of 18 large changes in the right direction, and our values were on average 0.2 eV too strong, and up to 0.5, or 0.7 for Co in Nb, a metal that isn't offered because one of our boundaries in it is unsound. The measured values were about 0.6 of ours, so the error grows with the strength, and none stronger than −1.1 eV was checked outside Fe. In Fe, which isn't offered, ten pairs did worse than predicting no change (0.55 against 0.35). Six more pairs, whose measurements are probably only bounds, came out 0.2 to 0.7 eV stronger than those, and nothing checks a solute in Ag, the deepest site or the added volume. The clean boundaries' energies, which the reports print, failed a check against hot metals (0.92 J/m² in Cu, against 0.63).", "properties": {"free energy of segregation to the boundaries": {"bar": "missed, with an error in a change of 0.28 eV on the fourteen pairs that we picked after seeing the measurements and before calculating, which is just at the bar and beats the 0.46 of predicting no change, and of 0.47 eV, with 12 of 18 large changes in the right direction, under the rules as first written, where predicting no change gives 0.39", "least_change_taken_as_resolved": "0.55 eV"}}, "failed": {"a clean boundary's energy": "an error in a change of 0.60 in the logarithm, against a bar of 0.30 and 0.50 for predicting no change"}}, "limits": "Three ordered boundaries stand for a polycrystal's. The sites fill independently, so solutes neither attract nor repel one another, beyond their own images 7 to 10 Å away. Whether the solute would dissolve or precipitate isn't tested. A site is set aside if the boundary rebuilds around it and stays so without the solute. In the small cell one grain can slide about 1 Å towards a solute. Such sites are kept, and their number is rough. A solute with no preference comes out near −0.05 eV, since the sites that are counted can make several monolayers. A solute with spin starts from one state in each cell, and no lower one is sought. In test cells of non-magnetic metals, of which only Cu's had a grain boundary, other starts lowered none by more than 0.13 eV, except Co in Au (0.7 eV).", "values": [{"property": "volume that one dissolved atom adds", "value": 7.166, "unit": "Å³"}, {"property": "free energy of segregation to the boundaries", "value": -0.683, "unit": "eV"}, {"property": "segregation energy at the deepest site that was calculated", "value": -0.882, "unit": "eV"}], "free_energy_of_segregation_eV_by_kelvin": {"400": -0.737, "500": -0.713, "600": -0.692, "700": -0.675, "800": -0.661, "900": -0.649}, "report": "Ni is fcc here, with a = 3.478 Å and a bulk modulus of 220 GPa, and is ferromagnetic, with 0.80 µB an atom.\nIn the grain, C (interstitial, 6 neighbours at 1.83 Å and the next at 3.06) changes the volume by +7.17 Å³, or +68% of one Ni atom's. The learned potential PET-OMat relaxed that cell, and r²SCAN's forces on it were too small to ask for a further step.\nThe energy to move one C from the grain to each site, without vibrations, so that a negative one attracts it. The learned potential PET-OMat picked and first relaxed these sites, and r²SCAN in the DFT code relaxed them further wherever its forces asked for that. A site's number names a place in that clean boundary, and is the same for every solute in this metal. Its count can take in other sites that are nearly alike.\n  Σ5(210) tilt, clean 1.42 J/m² at 0 K:\n    -0.88 eV, counted as 7.4 sites/nm² (interstitial, 6 neighbours at 1.86–1.89 Å and the next at 3.16)\n    -0.50 eV, counted as 7.4 sites/nm² (interstitial, 7 neighbours at 1.94–2.12 Å and the next at 2.67)\n    -0.44 eV, counted as 14.8 sites/nm² (interstitial, 6 neighbours at 1.82–1.92 Å and the next at 2.96)\n  Σ9(221) tilt, clean 1.30 J/m² at 0 K:\n    -0.66 eV, counted as 11.0 sites/nm² (interstitial, with like sites only 2.46 Å apart, 8 neighbours at 1.91–2.45 Å and the next at 3.15)\n    -0.35 eV, counted as 11.0 sites/nm² (interstitial, with like sites only 2.46 Å apart, 5 neighbours at 1.81–1.89 Å and the next at 2.72)\n    -0.24 eV, counted as 11.0 sites/nm² (interstitial, with like sites only 2.46 Å apart, 6 neighbours at 1.84–1.86 Å and the next at 2.97)\n  Σ5(100) twist, clean 1.24 J/m² at 0 K:\n    -0.81 eV, counted as 13.2 sites/nm² (interstitial, with like sites only 2.49 Å apart, 6 neighbours at 1.89–1.98 Å and the next at 2.47)\n    -0.57 eV, counted as 26.4 sites/nm² (interstitial, with like sites only 2.41 Å apart, 6 neighbours at 1.87–1.99 Å and the next at 2.44)\n    -0.52 eV, counted as 6.6 sites/nm² (interstitial, 6 neighbours at 1.83–1.89 Å and the next at 3.11)\nTo the three boundaries together, at 650 K and a quarter of a monolayer, the free energy of segregation is -0.68 eV. It would be -0.74 without the vibrations and thermal expansion, which are the learned potential's, on the structures that it relaxed.\nThe isotherm gives every solute a lone atom's energy, even on neighbouring sites. If only every second one could fill where like sites are marked as close, and no site but those listed, the free energy would be -0.64 eV.", "cells": [{"cell": "clean grain", "dft_version": "0.2.0", "k_mesh": [6, 6, 6], "energy_eV": -631290.782181443, "stress_GPa": [[-0.0694, 0.0, 0.0], [0.0, -0.0694, -0.0], [0.0, -0.0, -0.0694]], "total_site_moment_bohr_magnetons": 86.29, "start_made_by": "the ideal lattice", "start_angstrom": {"symbols": ["Ni", "Ni", "Ni", "Ni", "Ni", "Ni", "Ni", "Ni", "Ni", "Ni", "Ni", "Ni", "Ni", "Ni", "Ni", "Ni", "Ni", "Ni", "Ni", "Ni", "Ni", "Ni", "Ni", "Ni", "Ni", "Ni", "Ni", "Ni", "Ni", "Ni", "Ni", "Ni", "Ni", "Ni", "Ni", "Ni", "Ni", "Ni", "Ni", "Ni", "Ni", "Ni", "Ni", "Ni", "Ni", "Ni", "Ni", "Ni", "Ni", "Ni", "Ni", "Ni", "Ni", "Ni", "Ni", "Ni", "Ni", "Ni", "Ni", "Ni", "Ni", "Ni", "Ni", "Ni", "Ni", "Ni", "Ni", "Ni", "Ni", "Ni", "Ni", "Ni", "Ni", "Ni", "Ni", "Ni", "Ni", "Ni", "Ni", "Ni", "Ni", "Ni", "Ni", "Ni", "Ni", "Ni", "Ni", "Ni", "Ni", "Ni", "Ni", "Ni", "Ni", "Ni", "Ni", "Ni", "Ni", "Ni", "Ni", "Ni", "Ni", "Ni", "Ni", "Ni", "Ni", "Ni", "Ni", "Ni"], "cell": [[10.4352, 0.0, 0.0], [0.0, 10.4352, 0.0], [0.0, 0.0, 10.4352]], "positions": [[0.0, 0.0, 0.0], [0.0, 1.7392, 1.7392], [1.7392, 0.0, 1.7392], [1.7392, 1.7392, 0.0], [0.0, 0.0, 3.4784], [0.0, 1.7392, 5.2176], [1.7392, 0.0, 5.2176], [1.7392, 1.7392, 3.4784], [0.0, 0.0, 6.9568], [0.0, 1.7392, 8.696], [1.7392, 0.0, 8.696], [1.7392, 1.7392, 6.9568], [0.0, 3.4784, 0.0], [0.0, 5.2176, 1.7392], [1.7392, 3.4784, 1.7392], [1.7392, 5.2176, 0.0], [0.0, 3.4784, 3.4784], [0.0, 5.2176, 5.2176], [1.7392, 3.4784, 5.2176], [1.7392, 5.2176, 3.4784], [0.0, 3.4784, 6.9568], [0.0, 5.2176, 8.696], [1.7392, 3.4784, 8.696], [1.7392, 5.2176, 6.9568], [0.0, 6.9568, 0.0], [0.0, 8.696, 1.7392], [1.7392, 6.9568, 1.7392], [1.7392, 8.696, 0.0], [0.0, 6.9568, 3.4784], [0.0, 8.696, 5.2176], [1.7392, 6.9568, 5.2176], [1.7392, 8.696, 3.4784], [0.0, 6.9568, 6.9568], [0.0, 8.696, 8.696], [1.7392, 6.9568, 8.696], [1.7392, 8.696, 6.9568], [3.4784, 0.0, 0.0], [3.4784, 1.7392, 1.7392], [5.2176, 0.0, 1.7392], [5.2176, 1.7392, 0.0], [3.4784, 0.0, 3.4784], [3.4784, 1.7392, 5.2176], [5.2176, 0.0, 5.2176], [5.2176, 1.7392, 3.4784], [3.4784, 0.0, 6.9568], [3.4784, 1.7392, 8.696], [5.2176, 0.0, 8.696], [5.2176, 1.7392, 6.9568], [3.4784, 3.4784, 0.0], [3.4784, 5.2176, 1.7392], [5.2176, 3.4784, 1.7392], [5.2176, 5.2176, 0.0], [3.4784, 3.4784, 3.4784], [3.4784, 5.2176, 5.2176], [5.2176, 3.4784, 5.2176], [5.2176, 5.2176, 3.4784], [3.4784, 3.4784, 6.9568], [3.4784, 5.2176, 8.696], [5.2176, 3.4784, 8.696], [5.2176, 5.2176, 6.9568], [3.4784, 6.9568, 0.0], [3.4784, 8.696, 1.7392], [5.2176, 6.9568, 1.7392], [5.2176, 8.696, 0.0], [3.4784, 6.9568, 3.4784], [3.4784, 8.696, 5.2176], [5.2176, 6.9568, 5.2176], [5.2176, 8.696, 3.4784], [3.4784, 6.9568, 6.9568], [3.4784, 8.696, 8.696], [5.2176, 6.9568, 8.696], [5.2176, 8.696, 6.9568], [6.9568, 0.0, 0.0], [6.9568, 1.7392, 1.7392], [8.696, 0.0, 1.7392], [8.696, 1.7392, 0.0], [6.9568, 0.0, 3.4784], [6.9568, 1.7392, 5.2176], [8.696, 0.0, 5.2176], [8.696, 1.7392, 3.4784], [6.9568, 0.0, 6.9568], [6.9568, 1.7392, 8.696], [8.696, 0.0, 8.696], [8.696, 1.7392, 6.9568], [6.9568, 3.4784, 0.0], [6.9568, 5.2176, 1.7392], [8.696, 3.4784, 1.7392], [8.696, 5.2176, 0.0], [6.9568, 3.4784, 3.4784], [6.9568, 5.2176, 5.2176], [8.696, 3.4784, 5.2176], [8.696, 5.2176, 3.4784], [6.9568, 3.4784, 6.9568], [6.9568, 5.2176, 8.696], [8.696, 3.4784, 8.696], [8.696, 5.2176, 6.9568], [6.9568, 6.9568, 0.0], [6.9568, 8.696, 1.7392], [8.696, 6.9568, 1.7392], [8.696, 8.696, 0.0], [6.9568, 6.9568, 3.4784], [6.9568, 8.696, 5.2176], [8.696, 6.9568, 5.2176], [8.696, 8.696, 3.4784], [6.9568, 6.9568, 6.9568], [6.9568, 8.696, 8.696], [8.696, 6.9568, 8.696], [8.696, 8.696, 6.9568]]}, "relaxed_by_dft_angstrom": {"symbols": ["Ni", "Ni", "Ni", "Ni", "Ni", "Ni", "Ni", "Ni", "Ni", "Ni", "Ni", "Ni", "Ni", "Ni", "Ni", "Ni", "Ni", "Ni", "Ni", "Ni", "Ni", "Ni", "Ni", "Ni", "Ni", "Ni", "Ni", "Ni", "Ni", "Ni", "Ni", "Ni", "Ni", "Ni", "Ni", "Ni", "Ni", "Ni", "Ni", "Ni", "Ni", "Ni", "Ni", "Ni", "Ni", "Ni", "Ni", "Ni", "Ni", "Ni", "Ni", "Ni", "Ni", "Ni", "Ni", "Ni", "Ni", "Ni", "Ni", "Ni", "Ni", "Ni", "Ni", "Ni", "Ni", "Ni", "Ni", "Ni", "Ni", "Ni", "Ni", "Ni", "Ni", "Ni", "Ni", "Ni", "Ni", "Ni", "Ni", "Ni", "Ni", "Ni", "Ni", "Ni", "Ni", "Ni", "Ni", "Ni", "Ni", "Ni", "Ni", "Ni", "Ni", "Ni", "Ni", "Ni", "Ni", "Ni", "Ni", "Ni", "Ni", "Ni", "Ni", "Ni", "Ni", "Ni", "Ni", "Ni"], "cell": [[10.4352, 0.0, 0.0], [0.0, 10.4352, 0.0], [0.0, 0.0, 10.4352]], "positions": [[-0.0, -0.0, -0.0], [-0.0, 1.7392, 1.7392], [1.7392, -0.0, 1.7392], [1.7392, 1.7392, -0.0], [-0.0, -0.0, 3.4784], [-0.0, 1.7392, 5.2176], [1.7392, -0.0, 5.2176], [1.7392, 1.7392, 3.4784], [-0.0, -0.0, 6.9568], [-0.0, 1.7392, 8.696], [1.7392, -0.0, 8.696], [1.7392, 1.7392, 6.9568], [-0.0, 3.4784, -0.0], [-0.0, 5.2176, 1.7392], [1.7392, 3.4784, 1.7392], [1.7392, 5.2176, -0.0], [-0.0, 3.4784, 3.4784], [-0.0, 5.2176, 5.2176], [1.7392, 3.4784, 5.2176], [1.7392, 5.2176, 3.4784], [-0.0, 3.4784, 6.9568], [-0.0, 5.2176, 8.696], [1.7392, 3.4784, 8.696], [1.7392, 5.2176, 6.9568], [-0.0, 6.9568, -0.0], [-0.0, 8.696, 1.7392], [1.7392, 6.9568, 1.7392], [1.7392, 8.696, -0.0], [-0.0, 6.9568, 3.4784], [-0.0, 8.696, 5.2176], [1.7392, 6.9568, 5.2176], [1.7392, 8.696, 3.4784], [-0.0, 6.9568, 6.9568], [-0.0, 8.696, 8.696], [1.7392, 6.9568, 8.696], [1.7392, 8.696, 6.9568], [3.4784, -0.0, -0.0], [3.4784, 1.7392, 1.7392], [5.2176, -0.0, 1.7392], [5.2176, 1.7392, -0.0], [3.4784, -0.0, 3.4784], [3.4784, 1.7392, 5.2176], [5.2176, -0.0, 5.2176], [5.2176, 1.7392, 3.4784], [3.4784, -0.0, 6.9568], [3.4784, 1.7392, 8.696], [5.2176, -0.0, 8.696], [5.2176, 1.7392, 6.9568], [3.4784, 3.4784, -0.0], [3.4784, 5.2176, 1.7392], [5.2176, 3.4784, 1.7392], [5.2176, 5.2176, -0.0], [3.4784, 3.4784, 3.4784], [3.4784, 5.2176, 5.2176], [5.2176, 3.4784, 5.2176], [5.2176, 5.2176, 3.4784], [3.4784, 3.4784, 6.9568], [3.4784, 5.2176, 8.696], [5.2176, 3.4784, 8.696], [5.2176, 5.2176, 6.9568], [3.4784, 6.9568, -0.0], [3.4784, 8.696, 1.7392], [5.2176, 6.9568, 1.7392], [5.2176, 8.696, -0.0], [3.4784, 6.9568, 3.4784], [3.4784, 8.696, 5.2176], [5.2176, 6.9568, 5.2176], [5.2176, 8.696, 3.4784], [3.4784, 6.9568, 6.9568], [3.4784, 8.696, 8.696], [5.2176, 6.9568, 8.696], [5.2176, 8.696, 6.9568], [6.9568, -0.0, -0.0], [6.9568, 1.7392, 1.7392], [8.696, -0.0, 1.7392], [8.696, 1.7392, -0.0], [6.9568, -0.0, 3.4784], [6.9568, 1.7392, 5.2176], [8.696, -0.0, 5.2176], [8.696, 1.7392, 3.4784], [6.9568, -0.0, 6.9568], [6.9568, 1.7392, 8.696], [8.696, -0.0, 8.696], [8.696, 1.7392, 6.9568], [6.9568, 3.4784, -0.0], [6.9568, 5.2176, 1.7392], [8.696, 3.4784, 1.7392], [8.696, 5.2176, -0.0], [6.9568, 3.4784, 3.4784], [6.9568, 5.2176, 5.2176], [8.696, 3.4784, 5.2176], [8.696, 5.2176, 3.4784], [6.9568, 3.4784, 6.9568], [6.9568, 5.2176, 8.696], [8.696, 3.4784, 8.696], [8.696, 5.2176, 6.9568], [6.9568, 6.9568, -0.0], [6.9568, 8.696, 1.7392], [8.696, 6.9568, 1.7392], [8.696, 8.696, -0.0], [6.9568, 6.9568, 3.4784], [6.9568, 8.696, 5.2176], [8.696, 6.9568, 5.2176], [8.696, 8.696, 3.4784], [6.9568, 6.9568, 6.9568], [6.9568, 8.696, 8.696], [8.696, 6.9568, 8.696], [8.696, 8.696, 6.9568]]}}, {"cell": "grain with one C", "site": "interstitial, 6 neighbours at 1.83 Å and the next at 3.06", "energy_from_the_grain_eV": 0.0, "dft_version": "0.2.0", "k_mesh": [6, 6, 6], "energy_eV": -631541.3349407886, "stress_GPa": [[-1.4581, -0.0, -0.0], [-0.0, -1.4581, -0.0], [-0.0, -0.0, -1.4581]], "total_site_moment_bohr_magnetons": 82.98, "start_made_by": "relaxation in the learned potential PET-OMat", "start_angstrom": {"symbols": ["Ni", "Ni", "Ni", "Ni", "Ni", "Ni", "Ni", "Ni", "Ni", "Ni", "Ni", "Ni", "Ni", "Ni", "Ni", "Ni", "Ni", "Ni", "Ni", "Ni", "Ni", "Ni", "Ni", "Ni", "Ni", "Ni", "Ni", "Ni", "Ni", "Ni", "Ni", "Ni", "Ni", "Ni", "Ni", "Ni", "Ni", "Ni", "Ni", "Ni", "Ni", "Ni", "Ni", "Ni", "Ni", "Ni", "Ni", "Ni", "Ni", "Ni", "Ni", "Ni", "Ni", "Ni", "Ni", "Ni", "Ni", "Ni", "Ni", "Ni", "Ni", "Ni", "Ni", "Ni", "Ni", "Ni", "Ni", "Ni", "Ni", "Ni", "Ni", "Ni", "Ni", "Ni", "Ni", "Ni", "Ni", "Ni", "Ni", "Ni", "Ni", "Ni", "Ni", "Ni", "Ni", "Ni", "Ni", "Ni", "Ni", "Ni", "Ni", "Ni", "Ni", "Ni", "Ni", "Ni", "Ni", "Ni", "Ni", "Ni", "Ni", "Ni", "Ni", "Ni", "Ni", "Ni", "Ni", "Ni", "C"], "cell": [[10.4352, 0.0, 0.0], [0.0, 10.4352, 0.0], [0.0, 0.0, 10.4352]], "positions": [[-0.088597, 0.002831, 0.005463], [-0.025503, 1.768893, 1.771525], [1.740559, 0.002831, 1.834619], [1.740559, 1.831987, 0.005463], [-0.013625, 0.002831, 3.497407], [-0.00301, 1.7464, 5.223063], [1.740559, 0.002831, 5.223063], [1.740559, 1.757015, 3.497407], [-0.013625, 0.002831, 6.94872], [-0.025503, 1.768893, 8.674602], [1.740559, 0.002831, 8.611508], [1.740559, 1.757015, 6.94872], [-0.013625, 3.494775, 0.005463], [-0.00301, 5.220431, 1.749032], [1.740559, 3.494775, 1.759647], [1.740559, 5.220431, 0.005463], [-0.002962, 3.488717, 3.49135], [-0.002277, 5.220431, 5.223063], [1.740559, 3.488158, 5.223063], [1.740559, 5.220431, 3.49079], [-0.002962, 3.488717, 6.954777], [-0.00301, 5.220431, 8.697095], [1.740559, 3.494775, 8.686479], [1.740559, 5.220431, 6.955337], [-0.013625, 6.946087, 0.005463], [-0.025503, 8.671969, 1.771525], [1.740559, 6.946087, 1.759647], [1.740559, 8.608875, 0.005463], [-0.002962, 6.952145, 3.49135], [-0.00301, 8.694462, 5.223063], [1.740559, 6.952704, 5.223063], [1.740559, 8.683847, 3.497407], [-0.002962, 6.952145, 6.954777], [-0.025503, 8.671969, 8.674602], [1.740559, 6.946087, 8.686479], [1.740559, 8.683847, 6.94872], [3.569714, 0.002831, 0.005463], [3.50662, 1.768893, 1.771525], [5.232502, 0.002831, 1.759647], [5.232502, 1.757015, 0.005463], [3.494743, 0.002831, 3.497407], [3.484128, 1.7464, 5.223063], [5.225886, 0.002831, 5.223063], [5.226445, 1.746352, 3.49135], [3.494743, 0.002831, 6.94872], [3.50662, 1.768893, 8.674602], [5.232502, 0.002831, 8.686479], [5.226445, 1.746352, 6.954777], [3.494743, 3.494775, 0.005463], [3.484128, 5.220431, 1.749032], [5.226445, 3.488717, 1.748984], [5.225886, 5.220431, 0.005463], [3.48408, 3.488717, 3.49135], [3.483394, 5.220431, 5.223063], [5.22231, 3.484583, 5.223063], [5.22231, 5.220431, 3.487215], [3.48408, 3.488717, 6.954777], [3.484128, 5.220431, 8.697095], [5.226445, 3.488717, 8.697142], [5.22231, 5.220431, 6.958912], [3.494743, 6.946087, 0.005463], [3.50662, 8.671969, 1.771525], [5.226445, 6.952145, 1.748984], [5.232502, 8.683847, 0.005463], [3.48408, 6.952145, 3.49135], [3.484128, 8.694462, 5.223063], [5.22231, 6.956279, 5.223063], [5.226445, 8.69451, 3.49135], [3.48408, 6.952145, 6.954777], [3.50662, 8.671969, 8.674602], [5.226445, 6.952145, 8.697142], [5.226445, 8.69451, 6.954777], [6.958159, 0.002831, 0.005463], [6.958159, 1.7464, 1.749032], [8.683815, 0.002831, 1.759647], [8.683815, 1.757015, 0.005463], [6.958159, 0.002831, 3.49079], [6.958159, 1.745666, 5.223063], [8.690432, 0.002831, 5.223063], [8.689872, 1.746352, 3.49135], [6.958159, 0.002831, 6.955337], [6.958159, 1.7464, 8.697095], [8.683815, 0.002831, 8.686479], [8.689872, 1.746352, 6.954777], [6.958159, 3.488158, 0.005463], [6.958159, 5.220431, 1.748299], [8.689872, 3.488717, 1.748984], [8.690432, 5.220431, 0.005463], [6.958159, 3.484583, 3.487215], [6.958159, 5.220431, 5.223063], [8.694007, 3.484583, 5.223063], [8.694007, 5.220431, 3.487215], [6.958159, 3.484583, 6.958912], [6.958159, 5.220431, 8.697828], [8.689872, 3.488717, 8.697142], [8.694007, 5.220431, 6.958912], [6.958159, 6.952704, 0.005463], [6.958159, 8.694462, 1.749032], [8.689872, 6.952145, 1.748984], [8.683815, 8.683847, 0.005463], [6.958159, 6.956279, 3.487215], [6.958159, 8.695196, 5.223063], [8.694007, 6.956279, 5.223063], [8.689872, 8.69451, 3.49135], [6.958159, 6.956279, 6.958912], [6.958159, 8.694462, 8.697095], [8.689872, 6.952145, 8.697142], [8.689872, 8.69451, 6.954777], [1.740559, 0.002831, 0.005463]]}, "relaxed_by_dft_angstrom": {"symbols": ["Ni", "Ni", "Ni", "Ni", "Ni", "Ni", "Ni", "Ni", "Ni", "Ni", "Ni", "Ni", "Ni", "Ni", "Ni", "Ni", "Ni", "Ni", "Ni", "Ni", "Ni", "Ni", "Ni", "Ni", "Ni", "Ni", "Ni", "Ni", "Ni", "Ni", "Ni", "Ni", "Ni", "Ni", "Ni", "Ni", "Ni", "Ni", "Ni", "Ni", "Ni", "Ni", "Ni", "Ni", "Ni", "Ni", "Ni", "Ni", "Ni", "Ni", "Ni", "Ni", "Ni", "Ni", "Ni", "Ni", "Ni", "Ni", "Ni", "Ni", "Ni", "Ni", "Ni", "Ni", "Ni", "Ni", "Ni", "Ni", "Ni", "Ni", "Ni", "Ni", "Ni", "Ni", "Ni", "Ni", "Ni", "Ni", "Ni", "Ni", "Ni", "Ni", "Ni", "Ni", "Ni", "Ni", "Ni", "Ni", "Ni", "Ni", "Ni", "Ni", "Ni", "Ni", "Ni", "Ni", "Ni", "Ni", "Ni", "Ni", "Ni", "Ni", "Ni", "Ni", "Ni", "Ni", "Ni", "Ni", "C"], "cell": [[10.4352, 0.0, 0.0], [0.0, 10.4352, 0.0], [0.0, 0.0, 10.4352]], "positions": [[-0.088597, 0.002831, 0.005463], [-0.025503, 1.768893, 1.771525], [1.740559, 0.002831, 1.834619], [1.740559, 1.831987, 0.005463], [-0.013625, 0.002831, 3.497407], [-0.00301, 1.7464, 5.223063], [1.740559, 0.002831, 5.223063], [1.740559, 1.757015, 3.497407], [-0.013625, 0.002831, 6.94872], [-0.025503, 1.768893, 8.674602], [1.740559, 0.002831, 8.611508], [1.740559, 1.757015, 6.94872], [-0.013625, 3.494775, 0.005463], [-0.00301, 5.220431, 1.749032], [1.740559, 3.494775, 1.759647], [1.740559, 5.220431, 0.005463], [-0.002962, 3.488717, 3.49135], [-0.002277, 5.220431, 5.223063], [1.740559, 3.488158, 5.223063], [1.740559, 5.220431, 3.49079], [-0.002962, 3.488717, 6.954777], [-0.00301, 5.220431, 8.697094], [1.740559, 3.494775, 8.686479], [1.740559, 5.220431, 6.955336], [-0.013625, 6.946087, 0.005463], [-0.025503, 8.671969, 1.771525], [1.740559, 6.946087, 1.759647], [1.740559, 8.608875, 0.005463], [-0.002962, 6.952145, 3.49135], [-0.00301, 8.694462, 5.223063], [1.740559, 6.952704, 5.223063], [1.740559, 8.683847, 3.497407], [-0.002962, 6.952145, 6.954777], [-0.025503, 8.671969, 8.674602], [1.740559, 6.946087, 8.686479], [1.740559, 8.683847, 6.94872], [3.569714, 0.002831, 0.005463], [3.50662, 1.768893, 1.771525], [5.232502, 0.002831, 1.759647], [5.232502, 1.757015, 0.005463], [3.494743, 0.002831, 3.497407], [3.484128, 1.7464, 5.223063], [5.225886, 0.002831, 5.223063], [5.226445, 1.746352, 3.49135], [3.494743, 0.002831, 6.94872], [3.50662, 1.768893, 8.674602], [5.232502, 0.002831, 8.686479], [5.226445, 1.746352, 6.954777], [3.494743, 3.494775, 0.005463], [3.484128, 5.220431, 1.749032], [5.226445, 3.488717, 1.748984], [5.225886, 5.220431, 0.005463], [3.48408, 3.488717, 3.49135], [3.483394, 5.220431, 5.223063], [5.22231, 3.484583, 5.223063], [5.22231, 5.220431, 3.487215], [3.48408, 3.488717, 6.954777], [3.484128, 5.220431, 8.697094], [5.226445, 3.488717, 8.697142], [5.22231, 5.220431, 6.958912], [3.494743, 6.946087, 0.005463], [3.50662, 8.671969, 1.771525], [5.226445, 6.952145, 1.748984], [5.232502, 8.683847, 0.005463], [3.48408, 6.952145, 3.49135], [3.484128, 8.694462, 5.223063], [5.22231, 6.956279, 5.223063], [5.226445, 8.69451, 3.49135], [3.48408, 6.952145, 6.954777], [3.50662, 8.671969, 8.674602], [5.226445, 6.952145, 8.697142], [5.226445, 8.69451, 6.954777], [6.958159, 0.002831, 0.005463], [6.958159, 1.7464, 1.749032], [8.683815, 0.002831, 1.759647], [8.683815, 1.757015, 0.005463], [6.958159, 0.002831, 3.49079], [6.958159, 1.745666, 5.223063], [8.690432, 0.002831, 5.223063], [8.689872, 1.746352, 3.49135], [6.958159, 0.002831, 6.955336], [6.958159, 1.7464, 8.697094], [8.683815, 0.002831, 8.686479], [8.689872, 1.746352, 6.954777], [6.958159, 3.488158, 0.005463], [6.958159, 5.220431, 1.748299], [8.689872, 3.488717, 1.748984], [8.690432, 5.220431, 0.005463], [6.958159, 3.484583, 3.487215], [6.958159, 5.220431, 5.223063], [8.694007, 3.484583, 5.223063], [8.694007, 5.220431, 3.487215], [6.958159, 3.484583, 6.958912], [6.958159, 5.220431, 8.697828], [8.689872, 3.488717, 8.697142], [8.694007, 5.220431, 6.958912], [6.958159, 6.952704, 0.005463], [6.958159, 8.694462, 1.749032], [8.689872, 6.952145, 1.748984], [8.683815, 8.683847, 0.005463], [6.958159, 6.956279, 3.487215], [6.958159, 8.695196, 5.223063], [8.694007, 6.956279, 5.223063], [8.689872, 8.69451, 3.49135], [6.958159, 6.956279, 6.958912], [6.958159, 8.694462, 8.697094], [8.689872, 6.952145, 8.697142], [8.689872, 8.69451, 6.954777], [1.740559, 0.002831, 0.005463]]}}, {"cell": "clean Σ5(210) tilt boundary", "dft_version": "0.2.0", "k_mesh": [5, 4, 2], "energy_eV": -514375.4687607335, "stress_GPa": [[2.1371, 0.0001, -0.1348], [0.0001, 3.2277, -0.0637], [-0.1348, -0.0637, -0.5934]], "total_site_moment_bohr_magnetons": 72.12, "start_made_by": "relaxation in the learned potential PET-OMat", "start_angstrom": {"symbols": ["Ni", "Ni", "Ni", "Ni", "Ni", "Ni", "Ni", "Ni", "Ni", "Ni", "Ni", "Ni", "Ni", "Ni", "Ni", "Ni", "Ni", "Ni", "Ni", "Ni", "Ni", "Ni", "Ni", "Ni", "Ni", "Ni", "Ni", "Ni", "Ni", "Ni", "Ni", "Ni", "Ni", "Ni", "Ni", "Ni", "Ni", "Ni", "Ni", "Ni", "Ni", "Ni", "Ni", "Ni", "Ni", "Ni", "Ni", "Ni", "Ni", "Ni", "Ni", "Ni", "Ni", "Ni", "Ni", "Ni", "Ni", "Ni", "Ni", "Ni", "Ni", "Ni", "Ni", "Ni", "Ni", "Ni", "Ni", "Ni", "Ni", "Ni", "Ni", "Ni", "Ni", "Ni", "Ni", "Ni", "Ni", "Ni", "Ni", "Ni", "Ni", "Ni", "Ni", "Ni", "Ni", "Ni", "Ni", "Ni"], "cell": [[6.9568, 0.0, 0.0], [0.0, 7.777939, -0.0], [-0.028987, 1.490772, 17.769768]], "positions": [[1.725689, 1.976491, 14.00694], [3.465594, 3.524766, 14.529342], [1.725414, 5.067471, 15.390601], [1.724205, 2.766764, 16.230009], [3.46329, 4.294978, 16.908952], [6.940482, 1.99427, 17.748361], [1.750888, 2.046204, 0.839851], [3.490792, 3.594479, 1.362253], [3.485547, 1.214253, 2.464736], [1.741833, 2.018969, 4.109696], [1.741341, 7.460923, 3.548519], [6.948535, 8.245686, 12.904457], [1.735941, 1.999016, 11.820674], [3.474649, 3.552001, 11.259497], [3.475516, 1.204352, 10.425096], [1.737266, 2.798121, 9.601908], [1.737673, 8.230225, 8.861344], [3.477462, 2.002513, 8.084547], [1.73902, 3.568457, 7.284646], [1.739609, 1.229714, 6.507849], [3.479215, 2.772849, 5.767285], [3.480165, 0.477648, 4.944097], [3.464889, 5.86546, 14.00694], [5.204794, 7.413736, 14.529342], [3.464614, 8.956441, 15.390601], [3.463405, 6.655733, 16.230009], [5.20249, 8.183947, 16.908952], [1.722882, 5.88324, 17.748361], [3.490088, 5.935173, 0.839851], [5.229992, 7.483448, 1.362253], [5.224747, 5.103223, 2.464736], [3.481033, 5.907939, 4.109696], [3.480541, 3.571954, 3.548519], [1.730935, 4.356716, 12.904457], [3.475141, 5.887986, 11.820674], [5.213849, 7.44097, 11.259497], [5.214716, 5.093322, 10.425096], [3.476466, 6.68709, 9.601908], [3.476873, 4.341256, 8.861344], [5.216662, 5.891482, 8.084547], [3.47822, 7.457426, 7.284646], [3.478809, 5.118683, 6.507849], [5.218415, 6.661819, 5.767285], [5.219365, 4.366617, 4.944097], [5.204089, 1.976491, 14.00694], [6.943994, 3.524766, 14.529342], [5.203814, 5.067471, 15.390601], [5.202605, 2.766764, 16.230009], [6.94169, 4.294978, 16.908952], [3.462082, 1.99427, 17.748361], [5.229288, 2.046204, 0.839851], [6.969192, 3.594479, 1.362253], [6.963947, 1.214253, 2.464736], [5.220233, 2.018969, 4.109696], [5.219741, 7.460923, 3.548519], [3.470135, 8.245686, 12.904457], [5.214341, 1.999016, 11.820674], [6.953049, 3.552001, 11.259497], [6.953916, 1.204352, 10.425096], [5.215666, 2.798121, 9.601908], [5.216073, 8.230225, 8.861344], [6.955862, 2.002513, 8.084547], [5.21742, 3.568457, 7.284646], [5.218009, 1.229714, 6.507849], [6.957615, 2.772849, 5.767285], [6.958565, 0.477648, 4.944097], [6.943289, 5.86546, 14.00694], [1.726394, 7.413736, 14.529342], [6.943014, 8.956441, 15.390601], [6.941805, 6.655733, 16.230009], [1.72409, 8.183947, 16.908952], [5.201282, 5.88324, 17.748361], [6.968488, 5.935173, 0.839851], [1.751592, 7.483448, 1.362253], [1.746347, 5.103223, 2.464736], [6.959433, 5.907939, 4.109696], [6.958941, 3.571954, 3.548519], [5.209335, 4.356716, 12.904457], [6.953541, 5.887986, 11.820674], [1.735449, 7.44097, 11.259497], [1.736316, 5.093322, 10.425096], [6.954866, 6.68709, 9.601908], [6.955273, 4.341256, 8.861344], [1.738262, 5.891482, 8.084547], [6.95662, 7.457426, 7.284646], [6.957209, 5.118683, 6.507849], [1.740015, 6.661819, 5.767285], [1.740965, 4.366617, 4.944097]]}, "relaxed_by_dft_angstrom": {"symbols": ["Ni", "Ni", "Ni", "Ni", "Ni", "Ni", "Ni", "Ni", "Ni", "Ni", "Ni", "Ni", "Ni", "Ni", "Ni", "Ni", "Ni", "Ni", "Ni", "Ni", "Ni", "Ni", "Ni", "Ni", "Ni", "Ni", "Ni", "Ni", "Ni", "Ni", "Ni", "Ni", "Ni", "Ni", "Ni", "Ni", "Ni", "Ni", "Ni", "Ni", "Ni", "Ni", "Ni", "Ni", "Ni", "Ni", "Ni", "Ni", "Ni", "Ni", "Ni", "Ni", "Ni", "Ni", "Ni", "Ni", "Ni", "Ni", "Ni", "Ni", "Ni", "Ni", "Ni", "Ni", "Ni", "Ni", "Ni", "Ni", "Ni", "Ni", "Ni", "Ni", "Ni", "Ni", "Ni", "Ni", "Ni", "Ni", "Ni", "Ni", "Ni", "Ni", "Ni", "Ni", "Ni", "Ni", "Ni", "Ni"], "cell": [[6.9568, 0.0, 0.0], [0.0, 7.777939, 0.0], [-0.028987, 1.490772, 17.769768]], "positions": [[1.725985, 1.972552, 14.000252], [3.465675, 3.532944, 14.53777], [1.725301, 5.07047, 15.395501], [1.724402, 2.764962, 16.223142], [3.463093, 4.296779, 16.915819], [6.940594, 1.991271, 17.74346], [1.750807, 2.038026, 0.831423], [3.490496, 3.598417, 1.368941], [3.485881, 1.221099, 2.466996], [1.742325, 2.009432, 4.12137], [1.741879, 7.462393, 3.549347], [6.948201, 8.238841, 12.902197], [1.735403, 1.997546, 11.819846], [3.474157, 3.561537, 11.247823], [3.475233, 1.210341, 10.416541], [1.736974, 2.797215, 9.600503], [1.737571, 8.229402, 8.856808], [3.477402, 2.004237, 8.085435], [1.739079, 3.566733, 7.283758], [1.739711, 1.230537, 6.512385], [3.479508, 2.773755, 5.76869], [3.480449, 0.471659, 4.952652], [3.465185, 5.861522, 14.000252], [5.204875, 7.421913, 14.53777], [3.464501, 8.95944, 15.395501], [3.463602, 6.653932, 16.223142], [5.202293, 8.185749, 16.915819], [1.722994, 5.880241, 17.74346], [3.490007, 5.926995, 0.831423], [5.229696, 7.487387, 1.368941], [5.225081, 5.110068, 2.466996], [3.481525, 5.898402, 4.12137], [3.481079, 3.573424, 3.549347], [1.730601, 4.349871, 12.902197], [3.474603, 5.886515, 11.819846], [5.213357, 7.450507, 11.247823], [5.214433, 5.09931, 10.416541], [3.476174, 6.686184, 9.600503], [3.476771, 4.340433, 8.856808], [5.216602, 5.893207, 8.085435], [3.478279, 7.455702, 7.283758], [3.478911, 5.119506, 6.512385], [5.218708, 6.662724, 5.76869], [5.219649, 4.360629, 4.952652], [5.204385, 1.972552, 14.000252], [6.944075, 3.532944, 14.53777], [5.203701, 5.07047, 15.395501], [5.202802, 2.764962, 16.223142], [6.941493, 4.296779, 16.915819], [3.462194, 1.991271, 17.74346], [5.229207, 2.038026, 0.831423], [6.968896, 3.598417, 1.368941], [6.964281, 1.221099, 2.466996], [5.220725, 2.009432, 4.12137], [5.220279, 7.462393, 3.549347], [3.469801, 8.238841, 12.902197], [5.213803, 1.997546, 11.819846], [6.952557, 3.561537, 11.247823], [6.953633, 1.210341, 10.416541], [5.215374, 2.797215, 9.600503], [5.215971, 8.229402, 8.856808], [6.955802, 2.004237, 8.085435], [5.217479, 3.566733, 7.283758], [5.218111, 1.230537, 6.512385], [6.957908, 2.773755, 5.76869], [6.958849, 0.471659, 4.952652], [6.943585, 5.861522, 14.000252], [1.726475, 7.421913, 14.53777], [6.942901, 8.95944, 15.395501], [6.942002, 6.653932, 16.223142], [1.723893, 8.185749, 16.915819], [5.201394, 5.880241, 17.74346], [6.968407, 5.926995, 0.831423], [1.751296, 7.487387, 1.368941], [1.746681, 5.110068, 2.466996], [6.959925, 5.898402, 4.12137], [6.959479, 3.573424, 3.549347], [5.209001, 4.349871, 12.902197], [6.953003, 5.886515, 11.819846], [1.734957, 7.450507, 11.247823], [1.736033, 5.09931, 10.416541], [6.954574, 6.686184, 9.600503], [6.955171, 4.340433, 8.856808], [1.738202, 5.893207, 8.085435], [6.956679, 7.455702, 7.283758], [6.957311, 5.119506, 6.512385], [1.740308, 6.662724, 5.76869], [1.741249, 4.360629, 4.952652]]}}, {"cell": "Σ5(210) tilt boundary with one C", "site": "interstitial, 6 neighbours at 1.86–1.89 Å and the next at 3.16", "energy_from_the_grain_eV": -0.882, "dft_version": "0.2.0", "k_mesh": [5, 4, 2], "energy_eV": -514626.9163124976, "stress_GPa": [[1.1516, 0.0005, -0.1288], [0.0005, 2.1357, -0.0817], [-0.1288, -0.0817, -1.9099]], "total_site_moment_bohr_magnetons": 68.96, "start_made_by": "relaxation in the learned potential PET-OMat", "start_angstrom": {"symbols": ["Ni", "Ni", "Ni", "Ni", "Ni", "Ni", "Ni", "Ni", "Ni", "Ni", "Ni", "Ni", "Ni", "Ni", "Ni", "Ni", "Ni", "Ni", "Ni", "Ni", "Ni", "Ni", "Ni", "Ni", "Ni", "Ni", "Ni", "Ni", "Ni", "Ni", "Ni", "Ni", "Ni", "Ni", "Ni", "Ni", "Ni", "Ni", "Ni", "Ni", "Ni", "Ni", "Ni", "Ni", "Ni", "Ni", "Ni", "Ni", "Ni", "Ni", "Ni", "Ni", "Ni", "Ni", "Ni", "Ni", "Ni", "Ni", "Ni", "Ni", "Ni", "Ni", "Ni", "Ni", "Ni", "Ni", "Ni", "Ni", "Ni", "Ni", "Ni", "Ni", "Ni", "Ni", "Ni", "Ni", "Ni", "Ni", "Ni", "Ni", "Ni", "Ni", "Ni", "Ni", "Ni", "Ni", "Ni", "Ni", "C"], "cell": [[6.9568, 0.0, 0.0], [0.0, 7.777939, 0.0], [-0.028987, 1.490772, 17.769768]], "positions": [[1.743135, 1.952553, 13.996617], [3.454729, 3.531515, 14.604217], [1.733472, 5.096438, 15.444024], [1.707628, 2.771315, 16.224786], [3.452703, 4.302095, 16.944363], [6.930417, 2.003822, 17.741615], [1.73928, 2.052442, 0.833563], [3.479914, 3.613703, 1.378718], [3.475281, 1.233274, 2.462315], [1.731569, 2.020274, 4.1082], [1.731369, 7.473804, 3.539749], [6.937994, 8.241373, 12.895851], [1.754183, 1.970287, 11.804679], [3.464086, 3.554816, 11.167331], [3.465134, 1.206854, 10.376456], [1.719153, 2.794951, 9.581169], [1.724871, 8.232132, 8.829118], [3.467106, 2.007108, 8.063516], [1.726052, 3.57071, 7.265965], [1.72885, 1.237925, 6.492977], [3.468947, 2.779868, 5.757775], [3.469852, 0.482723, 4.937136], [3.454727, 5.870161, 14.004054], [5.177564, 7.432418, 14.56197], [3.45407, 8.962967, 15.418117], [3.453362, 6.66379, 16.242531], [5.194925, 8.19647, 16.926362], [1.713097, 5.898552, 17.765826], [3.479514, 5.945234, 0.846981], [5.219626, 7.506706, 1.366187], [5.213688, 5.119725, 2.469751], [3.470833, 5.91007, 4.106197], [3.469958, 3.583116, 3.550234], [1.830478, 4.308905, 12.894004], [3.464132, 5.888589, 11.800343], [5.187414, 7.453777, 11.20871], [5.186863, 5.115504, 10.355277], [3.466028, 6.686921, 9.567711], [3.466761, 4.339827, 8.813358], [5.207002, 5.899794, 8.050621], [3.46791, 7.463538, 7.259337], [3.468486, 5.12656, 6.486707], [5.207437, 6.671579, 5.749012], [5.209563, 4.369398, 4.941618], [5.165981, 1.953704, 13.996511], [6.934352, 3.521219, 14.542941], [5.174055, 5.096027, 15.444088], [5.19916, 2.771329, 16.22473], [6.931092, 4.310699, 16.924395], [3.451899, 2.002364, 17.7478], [5.219779, 2.052483, 0.833349], [6.958334, 3.6091, 1.374093], [6.953644, 1.231785, 2.461926], [5.210008, 2.020255, 4.108208], [5.208608, 7.473781, 3.539784], [3.459582, 8.210762, 12.894685], [5.173882, 1.969744, 11.804667], [6.942115, 3.546083, 11.23136], [6.943611, 1.200689, 10.407025], [5.212532, 2.794895, 9.581321], [5.208252, 8.232131, 8.829331], [6.945468, 2.007066, 8.069533], [5.20966, 3.570716, 7.266015], [5.208022, 1.237908, 6.493054], [6.947281, 2.779489, 5.756508], [6.94825, 0.482771, 4.93554], [6.932846, 5.927221, 14.031591], [1.732338, 7.431897, 14.561828], [6.932301, 8.955928, 15.38848], [6.931485, 6.663915, 16.255569], [1.710489, 8.196383, 16.926141], [5.190772, 5.898543, 17.765865], [6.957848, 5.945036, 0.854461], [1.740183, 7.506547, 1.366143], [1.736835, 5.119583, 2.469777], [6.94925, 5.910167, 4.106677], [6.948336, 3.58358, 3.546903], [5.089092, 4.309407, 12.895511], [6.943639, 5.948899, 11.77875], [1.741263, 7.454195, 11.208343], [1.74385, 5.115574, 10.354551], [6.944383, 6.686869, 9.558063], [6.944841, 4.345653, 8.830299], [1.727365, 5.899742, 8.050444], [6.946288, 7.464698, 7.255022], [6.946835, 5.127312, 6.48743], [1.73052, 6.671577, 5.749], [1.730072, 4.36939, 4.941605], [6.938574, 4.429872, 12.895754]]}, "relaxed_by_dft_angstrom": {"symbols": ["Ni", "Ni", "Ni", "Ni", "Ni", "Ni", "Ni", "Ni", "Ni", "Ni", "Ni", "Ni", "Ni", "Ni", "Ni", "Ni", "Ni", "Ni", "Ni", "Ni", "Ni", "Ni", "Ni", "Ni", "Ni", "Ni", "Ni", "Ni", "Ni", "Ni", "Ni", "Ni", "Ni", "Ni", "Ni", "Ni", "Ni", "Ni", "Ni", "Ni", "Ni", "Ni", "Ni", "Ni", "Ni", "Ni", "Ni", "Ni", "Ni", "Ni", "Ni", "Ni", "Ni", "Ni", "Ni", "Ni", "Ni", "Ni", "Ni", "Ni", "Ni", "Ni", "Ni", "Ni", "Ni", "Ni", "Ni", "Ni", "Ni", "Ni", "Ni", "Ni", "Ni", "Ni", "Ni", "Ni", "Ni", "Ni", "Ni", "Ni", "Ni", "Ni", "Ni", "Ni", "Ni", "Ni", "Ni", "Ni", "C"], "cell": [[6.9568, 0.0, 0.0], [0.0, 7.777939, 0.0], [-0.028987, 1.490772, 17.769768]], "positions": [[1.741711, 1.955738, 13.998505], [3.454783, 3.52822, 14.602983], [1.730414, 5.094326, 15.441559], [1.708529, 2.77236, 16.226324], [3.452136, 4.303284, 16.941522], [6.929962, 2.003558, 17.742265], [1.738585, 2.051318, 0.836355], [3.479776, 3.610158, 1.376807], [3.475338, 1.231189, 2.462244], [1.732111, 2.022153, 4.10608], [1.732548, 7.475094, 3.539771], [6.937773, 8.251984, 12.895527], [1.751478, 1.968963, 11.8045], [3.464277, 3.550146, 11.170342], [3.465211, 1.203549, 10.379429], [1.72131, 2.795736, 9.582264], [1.724419, 8.232404, 8.829044], [3.467303, 2.008703, 8.06623], [1.726144, 3.571232, 7.26595], [1.729495, 1.238149, 6.492827], [3.469188, 2.780237, 5.756578], [3.470105, 0.483696, 4.936703], [3.454848, 5.872342, 14.004781], [5.173028, 7.430369, 14.560797], [3.453721, 8.961921, 15.416403], [3.452699, 6.664851, 16.241819], [5.194536, 8.196103, 16.925276], [1.713098, 5.89777, 17.765653], [3.479305, 5.943071, 0.845553], [5.217787, 7.503134, 1.365742], [5.213139, 5.117193, 2.469121], [3.47118, 5.91125, 4.105649], [3.470718, 3.584114, 3.549374], [1.834826, 4.307619, 12.894072], [3.464178, 5.8902, 11.80097], [5.184605, 7.449249, 11.209267], [5.189218, 5.113482, 10.357047], [3.466191, 6.688141, 9.568747], [3.466801, 4.340764, 8.815192], [5.206933, 5.900179, 8.050665], [3.468075, 7.464139, 7.260645], [3.468672, 5.12624, 6.488516], [5.207525, 6.672312, 5.74865], [5.209797, 4.370602, 4.941101], [5.167545, 1.956134, 13.998741], [6.933688, 3.516722, 14.540667], [5.176646, 5.094042, 15.442228], [5.197204, 2.772305, 16.226588], [6.93083, 4.309985, 16.923638], [3.451411, 2.004226, 17.746176], [5.220069, 2.05136, 0.836339], [6.958231, 3.607801, 1.37309], [6.953758, 1.229435, 2.462201], [5.210212, 2.02214, 4.106115], [5.208901, 7.475086, 3.539843], [3.459425, 8.217469, 12.894321], [5.177233, 1.968603, 11.804733], [6.942141, 3.540501, 11.232158], [6.943462, 1.194636, 10.405622], [5.210753, 2.795808, 9.582417], [5.208913, 8.232332, 8.829201], [6.945543, 2.008526, 8.071075], [5.209971, 3.571245, 7.265917], [5.207808, 1.23813, 6.492843], [6.947624, 2.780186, 5.755652], [6.948523, 0.484825, 4.932988], [6.931942, 5.940539, 14.034291], [1.736212, 7.4299, 14.55987], [6.932213, 8.951034, 15.390171], [6.931028, 6.66316, 16.258634], [1.710145, 8.196081, 16.925058], [5.18973, 5.89775, 17.765798], [6.95763, 5.945165, 0.857172], [1.741843, 7.502994, 1.365679], [1.737518, 5.117099, 2.469052], [6.949594, 5.911553, 4.105847], [6.949097, 3.583709, 3.545885], [5.084074, 4.307546, 12.896326], [6.943811, 5.958117, 11.778122], [1.744237, 7.449689, 11.208457], [1.741496, 5.113183, 10.356512], [6.944627, 6.685648, 9.556978], [6.945041, 4.34639, 8.829465], [1.727666, 5.900178, 8.050583], [6.94651, 7.465667, 7.252986], [6.947101, 5.127592, 6.487016], [1.73096, 6.672343, 5.748565], [1.730428, 4.370605, 4.941071], [6.937866, 4.435891, 12.895181]]}}, {"cell": "Σ5(210) tilt boundary with one C", "site": "interstitial, 7 neighbours at 1.94–2.12 Å and the next at 2.67", "energy_from_the_grain_eV": -0.502, "dft_version": "0.2.0", "k_mesh": [5, 4, 2], "energy_eV": -514626.5521539905, "stress_GPa": [[1.8564, 0.0014, -0.1352], [0.0014, 2.7035, -0.0702], [-0.1352, -0.0702, -1.0779]], "total_site_moment_bohr_magnetons": 69.87, "start_made_by": "relaxation in the learned potential PET-OMat", "start_angstrom": {"symbols": ["Ni", "Ni", "Ni", "Ni", "Ni", "Ni", "Ni", "Ni", "Ni", "Ni", "Ni", "Ni", "Ni", "Ni", "Ni", "Ni", "Ni", "Ni", "Ni", "Ni", "Ni", "Ni", "Ni", "Ni", "Ni", "Ni", "Ni", "Ni", "Ni", "Ni", "Ni", "Ni", "Ni", "Ni", "Ni", "Ni", "Ni", "Ni", "Ni", "Ni", "Ni", "Ni", "Ni", "Ni", "Ni", "Ni", "Ni", "Ni", "Ni", "Ni", "Ni", "Ni", "Ni", "Ni", "Ni", "Ni", "Ni", "Ni", "Ni", "Ni", "Ni", "Ni", "Ni", "Ni", "Ni", "Ni", "Ni", "Ni", "Ni", "Ni", "Ni", "Ni", "Ni", "Ni", "Ni", "Ni", "Ni", "Ni", "Ni", "Ni", "Ni", "Ni", "Ni", "Ni", "Ni", "Ni", "Ni", "Ni", "C"], "cell": [[6.9568, 0.0, 0.0], [0.0, 7.777939, 0.0], [-0.028987, 1.490772, 17.769768]], "positions": [[1.728177, 1.981468, 14.014383], [3.457887, 3.526761, 14.566209], [1.72728, 5.069636, 15.409086], [1.726342, 2.759305, 16.237056], [3.457966, 4.289627, 16.93924], [6.942495, 1.983405, 17.754177], [1.752315, 2.033117, 0.846214], [3.488187, 3.597587, 1.382465], [3.487479, 1.221147, 2.475721], [1.743441, 2.0134, 4.125355], [1.742904, 7.466976, 3.555521], [7.005114, 8.322584, 12.907712], [1.735963, 2.017716, 11.819975], [3.467138, 3.562351, 11.231488], [3.482194, 1.213334, 10.420384], [1.738567, 2.79926, 9.597918], [1.739131, 8.232762, 8.858244], [3.479569, 2.002316, 8.086448], [1.740534, 3.567721, 7.281555], [1.740981, 1.232816, 6.515234], [3.481329, 2.776225, 5.773299], [3.481232, 0.475537, 4.956774], [3.486117, 5.857899, 14.022401], [5.206822, 7.431322, 14.454141], [3.4734, 8.954123, 15.403003], [3.466023, 6.651132, 16.239885], [5.204275, 8.176516, 16.916076], [1.724884, 5.878756, 17.754605], [3.491139, 5.925396, 0.840094], [5.230981, 7.481141, 1.376029], [5.226072, 5.110513, 2.476048], [3.483387, 5.903539, 4.123201], [3.482358, 3.577024, 3.559063], [1.731749, 4.384738, 12.908167], [3.499393, 5.893758, 11.819298], [5.214715, 7.464768, 11.332869], [5.215678, 5.085141, 10.35795], [3.477231, 6.689317, 9.598515], [3.473241, 4.34083, 8.844896], [5.218149, 5.90005, 8.075768], [3.481117, 7.459377, 7.286926], [3.478503, 5.124353, 6.510038], [5.22022, 6.667549, 5.768323], [5.220993, 4.365007, 4.957075], [5.205468, 2.003781, 14.007267], [6.955085, 3.526604, 14.565686], [5.204987, 5.051653, 15.467429], [5.204729, 2.754466, 16.241751], [6.950403, 4.289692, 16.938818], [3.464189, 1.983555, 17.753874], [5.231004, 2.036053, 0.843618], [6.974435, 3.597643, 1.38256], [6.965129, 1.220814, 2.475637], [5.221964, 2.013548, 4.126105], [5.221001, 7.469087, 3.553453], [3.415934, 8.321968, 12.907636], [5.215613, 2.032669, 11.824299], [6.962691, 3.563134, 11.229811], [6.949853, 1.213298, 10.419864], [5.216723, 2.791739, 9.595494], [5.217361, 8.22734, 8.866708], [6.956557, 2.002437, 8.086456], [5.218817, 3.570207, 7.284996], [5.219547, 1.233927, 6.511624], [6.958636, 2.77626, 5.773316], [6.960572, 0.475515, 4.956547], [6.926326, 5.858049, 14.022526], [1.728179, 7.414592, 14.55682], [6.937601, 8.954838, 15.403032], [6.943349, 6.651026, 16.239859], [1.725779, 8.183092, 16.924357], [5.203367, 5.882533, 17.76807], [6.970681, 5.925585, 0.840538], [1.753144, 7.483803, 1.377134], [1.748337, 5.111355, 2.47697], [6.960626, 5.90362, 4.12253], [6.959922, 3.577132, 3.558939], [5.210628, 4.364547, 12.91132], [6.931423, 5.892695, 11.818528], [1.736323, 7.451119, 11.23897], [1.738141, 5.105568, 10.416776], [6.9565, 6.688912, 9.598659], [6.961859, 4.340934, 8.844682], [1.73968, 5.897245, 8.086446], [6.956571, 7.459477, 7.28699], [6.960582, 5.124426, 6.509775], [1.741534, 6.667151, 5.771049], [1.742546, 4.365156, 4.955578], [5.215773, 6.29013, 12.88759]]}, "relaxed_by_dft_angstrom": {"symbols": ["Ni", "Ni", "Ni", "Ni", "Ni", "Ni", "Ni", "Ni", "Ni", "Ni", "Ni", "Ni", "Ni", "Ni", "Ni", "Ni", "Ni", "Ni", "Ni", "Ni", "Ni", "Ni", "Ni", "Ni", "Ni", "Ni", "Ni", "Ni", "Ni", "Ni", "Ni", "Ni", "Ni", "Ni", "Ni", "Ni", "Ni", "Ni", "Ni", "Ni", "Ni", "Ni", "Ni", "Ni", "Ni", "Ni", "Ni", "Ni", "Ni", "Ni", "Ni", "Ni", "Ni", "Ni", "Ni", "Ni", "Ni", "Ni", "Ni", "Ni", "Ni", "Ni", "Ni", "Ni", "Ni", "Ni", "Ni", "Ni", "Ni", "Ni", "Ni", "Ni", "Ni", "Ni", "Ni", "Ni", "Ni", "Ni", "Ni", "Ni", "Ni", "Ni", "Ni", "Ni", "Ni", "Ni", "Ni", "Ni", "C"], "cell": [[6.9568, 0.0, 0.0], [0.0, 7.777939, 0.0], [-0.028987, 1.490772, 17.769768]], "positions": [[1.727985, 1.970745, 14.013987], [3.453086, 3.522009, 14.55967], [1.727394, 5.073294, 15.407559], [1.726041, 2.762069, 16.233371], [3.457402, 4.291427, 16.933019], [6.942978, 1.987239, 17.753788], [1.752479, 2.035824, 0.846008], [3.488037, 3.59689, 1.379709], [3.487762, 1.221783, 2.474917], [1.743816, 2.015415, 4.121793], [1.743344, 7.467169, 3.556523], [6.994123, 8.310949, 12.907825], [1.736446, 1.998981, 11.820146], [3.461707, 3.551945, 11.237372], [3.484179, 1.209753, 10.418845], [1.738473, 2.7973, 9.602495], [1.73919, 8.234215, 8.854043], [3.479879, 2.00392, 8.08661], [1.740516, 3.567984, 7.283761], [1.7412, 1.233808, 6.513485], [3.48164, 2.777939, 5.772063], [3.481502, 0.478056, 4.95452], [3.480237, 5.862336, 14.023834], [5.206406, 7.420997, 14.490311], [3.473797, 8.957256, 15.405595], [3.463964, 6.653422, 16.244315], [5.204025, 8.178944, 16.917366], [1.724574, 5.882407, 17.753078], [3.491013, 5.929085, 0.846046], [5.231411, 7.484534, 1.374819], [5.226564, 5.109436, 2.475058], [3.483283, 5.905016, 4.123139], [3.482761, 3.578627, 3.557178], [1.732204, 4.381316, 12.909132], [3.492731, 5.889585, 11.814269], [5.21473, 7.448835, 11.303918], [5.216175, 5.081904, 10.361591], [3.475241, 6.689408, 9.594485], [3.473009, 4.339434, 8.851554], [5.218087, 5.898025, 8.076138], [3.481449, 7.461105, 7.284029], [3.478348, 5.123601, 6.512441], [5.220197, 6.669075, 5.769112], [5.221097, 4.366923, 4.956699], [5.205839, 2.007951, 14.005686], [6.960009, 3.521721, 14.559638], [5.204907, 5.051752, 15.463354], [5.204448, 2.759078, 16.239138], [6.950643, 4.291631, 16.932573], [3.463082, 1.987044, 17.753905], [5.230753, 2.037951, 0.843271], [6.974587, 3.596716, 1.379583], [6.965426, 1.221813, 2.47489], [5.222195, 2.015341, 4.123553], [5.221778, 7.467462, 3.552384], [3.426912, 8.31125, 12.90885], [5.215583, 2.031612, 11.828326], [6.968188, 3.551951, 11.236852], [6.947577, 1.209457, 10.418497], [5.216849, 2.792615, 9.599907], [5.217418, 8.227814, 8.863], [6.956302, 2.003847, 8.08655], [5.21899, 3.570216, 7.285978], [5.219603, 1.235303, 6.509268], [6.958704, 2.777962, 5.771989], [6.960749, 0.478064, 4.954508], [6.931678, 5.862434, 14.024032], [1.728172, 7.41876, 14.563376], [6.936998, 8.957288, 15.405219], [6.9448, 6.653297, 16.244222], [1.725408, 8.186479, 16.928174], [5.202967, 5.883416, 17.769129], [6.970526, 5.929002, 0.846001], [1.752831, 7.486312, 1.378109], [1.748149, 5.111327, 2.47572], [6.961106, 5.904996, 4.123163], [6.960711, 3.57861, 3.557064], [5.210603, 4.372063, 12.910547], [6.937955, 5.8894, 11.814051], [1.736669, 7.449268, 11.23265], [1.73746, 5.103986, 10.417577], [6.958737, 6.689436, 9.594404], [6.961903, 4.33946, 8.851363], [1.739756, 5.897459, 8.088262], [6.956544, 7.461073, 7.284048], [6.960828, 5.123651, 6.512408], [1.741783, 6.667332, 5.771935], [1.742702, 4.366492, 4.956405], [5.212926, 6.315596, 12.893741]]}}, {"cell": "Σ5(210) tilt boundary with one C", "site": "interstitial, 6 neighbours at 1.82–1.92 Å and the next at 2.96", "energy_from_the_grain_eV": -0.438, "dft_version": "0.2.0", "k_mesh": [5, 4, 2], "energy_eV": -514626.47159553034, "stress_GPa": [[0.8498, 0.0023, -0.131], [0.0023, 1.5834, -0.0631], [-0.131, -0.0631, -1.9302]], "total_site_moment_bohr_magnetons": 68.9, "start_made_by": "relaxation in the learned potential PET-OMat", "start_angstrom": {"symbols": ["Ni", "Ni", "Ni", "Ni", "Ni", "Ni", "Ni", "Ni", "Ni", "Ni", "Ni", "Ni", "Ni", "Ni", "Ni", "Ni", "Ni", "Ni", "Ni", "Ni", "Ni", "Ni", "Ni", "Ni", "Ni", "Ni", "Ni", "Ni", "Ni", "Ni", "Ni", "Ni", "Ni", "Ni", "Ni", "Ni", "Ni", "Ni", "Ni", "Ni", "Ni", "Ni", "Ni", "Ni", "Ni", "Ni", "Ni", "Ni", "Ni", "Ni", "Ni", "Ni", "Ni", "Ni", "Ni", "Ni", "Ni", "Ni", "Ni", "Ni", "Ni", "Ni", "Ni", "Ni", "Ni", "Ni", "Ni", "Ni", "Ni", "Ni", "Ni", "Ni", "Ni", "Ni", "Ni", "Ni", "Ni", "Ni", "Ni", "Ni", "Ni", "Ni", "Ni", "Ni", "Ni", "Ni", "Ni", "Ni", "C"], "cell": [[6.9568, 0.0, 0.0], [0.0, 7.777939, 0.0], [-0.028987, 1.490772, 17.769768]], "positions": [[1.727666, 1.969882, 13.996839], [3.466281, 3.531591, 14.529757], [1.72748, 5.070918, 15.390954], [1.726417, 2.765521, 16.207417], [3.463497, 4.300285, 16.905416], [6.941507, 1.984368, 17.708902], [1.749085, 2.043736, 0.794631], [3.490766, 3.592899, 1.366795], [3.486724, 1.206957, 2.422895], [1.844367, 2.005915, 4.109638], [1.784302, 7.422994, 3.545968], [6.948529, 8.238601, 12.906333], [1.735023, 1.995423, 11.823718], [3.474392, 3.557231, 11.2621], [3.475913, 1.208879, 10.433419], [1.734975, 2.798104, 9.612604], [1.737154, 8.227599, 8.890397], [3.477585, 2.011532, 8.11065], [1.73909, 3.573464, 7.2995], [1.762284, 1.227185, 6.569788], [3.479162, 2.789451, 5.787313], [3.480233, 0.454422, 4.997043], [3.465597, 5.861204, 14.002953], [5.204966, 7.41952, 14.533344], [3.464663, 8.958044, 15.386896], [3.464183, 6.658706, 16.215763], [5.203056, 8.189638, 16.905231], [1.732933, 5.887999, 17.73225], [3.490676, 5.933201, 0.81804], [5.227865, 7.497214, 1.357241], [5.214883, 5.141378, 2.456321], [3.481794, 5.903572, 4.158616], [3.481944, 3.632609, 3.546122], [1.731034, 4.349634, 12.907944], [3.474556, 5.87889, 11.830409], [5.213703, 7.4458, 11.269925], [5.216524, 5.09516, 10.433452], [3.476487, 6.683491, 9.626106], [3.476988, 4.341042, 8.881028], [5.217981, 5.893185, 8.113269], [3.478449, 7.451916, 7.325994], [3.479092, 5.122838, 6.550595], [5.208925, 6.670832, 5.803564], [5.201217, 4.401786, 4.97526], [5.202682, 1.969264, 13.997106], [6.94427, 3.529535, 14.527733], [5.202177, 5.070857, 15.39151], [5.202155, 2.765478, 16.207366], [6.942332, 4.296771, 16.894502], [3.462792, 1.992455, 17.724365], [5.232025, 2.043925, 0.793426], [6.969215, 3.620242, 1.322938], [6.966718, 1.188027, 2.396291], [5.120569, 2.006388, 4.1118], [5.176996, 7.424005, 3.546047], [3.47014, 8.237935, 12.906956], [5.214742, 1.996157, 11.823764], [6.953219, 3.558414, 11.261551], [6.954066, 1.208915, 10.43123], [5.217724, 2.798246, 9.61272], [5.216883, 8.227616, 8.890506], [6.955872, 2.005447, 8.099176], [5.2175, 3.573243, 7.29971], [5.195237, 1.227016, 6.569679], [6.958057, 2.788488, 5.788678], [6.958831, 0.398055, 5.019424], [6.943199, 5.860553, 14.007821], [1.727229, 7.419326, 14.532437], [6.943427, 8.952568, 15.377918], [6.942517, 6.65575, 16.22419], [1.72419, 8.189449, 16.90484], [5.192869, 5.887884, 17.73239], [6.968407, 5.941801, 0.82572], [1.753632, 7.496334, 1.35696], [1.75735, 5.141396, 2.455941], [6.959438, 5.935298, 4.149578], [6.960197, 3.697635, 3.506379], [5.209327, 4.348972, 12.90759], [6.953497, 5.880304, 11.834155], [1.735461, 7.445765, 11.26907], [1.734931, 5.09494, 10.433175], [6.954659, 6.681748, 9.628277], [6.955408, 4.339442, 8.869907], [1.737232, 5.893213, 8.113269], [6.956705, 7.455594, 7.329403], [6.957392, 5.13112, 6.528573], [1.750286, 6.670826, 5.803707], [1.760548, 4.40232, 4.974642], [0.003282, 1.970127, 4.06349]]}, "relaxed_by_dft_angstrom": {"symbols": ["Ni", "Ni", "Ni", "Ni", "Ni", "Ni", "Ni", "Ni", "Ni", "Ni", "Ni", "Ni", "Ni", "Ni", "Ni", "Ni", "Ni", "Ni", "Ni", "Ni", "Ni", "Ni", "Ni", "Ni", "Ni", "Ni", "Ni", "Ni", "Ni", "Ni", "Ni", "Ni", "Ni", "Ni", "Ni", "Ni", "Ni", "Ni", "Ni", "Ni", "Ni", "Ni", "Ni", "Ni", "Ni", "Ni", "Ni", "Ni", "Ni", "Ni", "Ni", "Ni", "Ni", "Ni", "Ni", "Ni", "Ni", "Ni", "Ni", "Ni", "Ni", "Ni", "Ni", "Ni", "Ni", "Ni", "Ni", "Ni", "Ni", "Ni", "Ni", "Ni", "Ni", "Ni", "Ni", "Ni", "Ni", "Ni", "Ni", "Ni", "Ni", "Ni", "Ni", "Ni", "Ni", "Ni", "Ni", "Ni", "C"], "cell": [[6.9568, 0.0, 0.0], [0.0, 7.777939, 0.0], [-0.028987, 1.490772, 17.769768]], "positions": [[1.727802, 1.970096, 13.998357], [3.466152, 3.530396, 14.528302], [1.726904, 5.070186, 15.390326], [1.725678, 2.76504, 16.208655], [3.463678, 4.300498, 16.904384], [6.941216, 1.983889, 17.710802], [1.755224, 2.045721, 0.790136], [3.491313, 3.590613, 1.368982], [3.486715, 1.200038, 2.422242], [1.847729, 2.008671, 4.116345], [1.780616, 7.423322, 3.54654], [6.948562, 8.240699, 12.906371], [1.734482, 1.996859, 11.82494], [3.474403, 3.556601, 11.265188], [3.47539, 1.208751, 10.434411], [1.734462, 2.797863, 9.613992], [1.737528, 8.227969, 8.891054], [3.477434, 2.008537, 8.111223], [1.741798, 3.573772, 7.301354], [1.761162, 1.225591, 6.569355], [3.479353, 2.791883, 5.793421], [3.480509, 0.452818, 4.996561], [3.46556, 5.860796, 14.003859], [5.205116, 7.418724, 14.530354], [3.46502, 8.957144, 15.386317], [3.464132, 6.657221, 16.216117], [5.203274, 8.187984, 16.903429], [1.732424, 5.887193, 17.733551], [3.490469, 5.933714, 0.817489], [5.226005, 7.493855, 1.35682], [5.211748, 5.137559, 2.455583], [3.481503, 5.910013, 4.148802], [3.481746, 3.633641, 3.551223], [1.730315, 4.351389, 12.908167], [3.474856, 5.880781, 11.831161], [5.213268, 7.445564, 11.271507], [5.21542, 5.093897, 10.434318], [3.476272, 6.683969, 9.626107], [3.476865, 4.340141, 8.879945], [5.218081, 5.893302, 8.114134], [3.478239, 7.451255, 7.326407], [3.478983, 5.127056, 6.549109], [5.206499, 6.670216, 5.803923], [5.201735, 4.40438, 4.976823], [5.203519, 1.970179, 13.998298], [6.944593, 3.529167, 14.526774], [5.20306, 5.070227, 15.390319], [5.202552, 2.765028, 16.20859], [6.942056, 4.295614, 16.89577], [3.462778, 1.990131, 17.722093], [5.226581, 2.045686, 0.789891], [6.969727, 3.619799, 1.324707], [6.966425, 1.192477, 2.372072], [5.116229, 2.008858, 4.118202], [5.181652, 7.423543, 3.546693], [3.470125, 8.240578, 12.90686], [5.215193, 1.996795, 11.824901], [6.952753, 3.558278, 11.264252], [6.953836, 1.207971, 10.432257], [5.218218, 2.797843, 9.613946], [5.216129, 8.22792, 8.891115], [6.955894, 2.00493, 8.100981], [5.21487, 3.573818, 7.301389], [5.196436, 1.225705, 6.569687], [6.958006, 2.788239, 5.787941], [6.958586, 0.407107, 5.016942], [6.944068, 5.860849, 14.007121], [1.727161, 7.418765, 14.53047], [6.943359, 8.952019, 15.378095], [6.942428, 6.654688, 16.223314], [1.723933, 8.187913, 16.903326], [5.193223, 5.887278, 17.733735], [6.968849, 5.94183, 0.826178], [1.75586, 7.493772, 1.356522], [1.760738, 5.136927, 2.455363], [6.959874, 5.940506, 4.153673], [6.960241, 3.697339, 3.510403], [5.209976, 4.351489, 12.908205], [6.953171, 5.881236, 11.833443], [1.735371, 7.445553, 11.271565], [1.735398, 5.093913, 10.434354], [6.954701, 6.682453, 9.628422], [6.955343, 4.339479, 8.868629], [1.736912, 5.893302, 8.114123], [6.956651, 7.453514, 7.331431], [6.957452, 5.132374, 6.527476], [1.752538, 6.670144, 5.803825], [1.759732, 4.404327, 4.97653], [0.003497, 1.964287, 4.050345]]}}, {"cell": "clean Σ9(221) tilt boundary", "dft_version": "0.2.0", "k_mesh": [5, 5, 2], "energy_eV": -561138.5082560682, "stress_GPa": [[1.4584, -0.0, 0.0], [-0.0, -0.1694, -0.0], [0.0, -0.0, -0.5328]], "total_site_moment_bohr_magnetons": 76.3, "start_made_by": "relaxation in the learned potential PET-OMat", "start_angstrom": {"symbols": ["Ni", "Ni", "Ni", "Ni", "Ni", "Ni", "Ni", "Ni", "Ni", "Ni", "Ni", "Ni", "Ni", "Ni", "Ni", "Ni", "Ni", "Ni", "Ni", "Ni", "Ni", "Ni", "Ni", "Ni", "Ni", "Ni", "Ni", "Ni", "Ni", "Ni", "Ni", "Ni", "Ni", "Ni", "Ni", "Ni", "Ni", "Ni", "Ni", "Ni", "Ni", "Ni", "Ni", "Ni", "Ni", "Ni", "Ni", "Ni", "Ni", "Ni", "Ni", "Ni", "Ni", "Ni", "Ni", "Ni", "Ni", "Ni", "Ni", "Ni", "Ni", "Ni", "Ni", "Ni", "Ni", "Ni", "Ni", "Ni", "Ni", "Ni", "Ni", "Ni", "Ni", "Ni", "Ni", "Ni", "Ni", "Ni", "Ni", "Ni", "Ni", "Ni", "Ni", "Ni", "Ni", "Ni", "Ni", "Ni", "Ni", "Ni", "Ni", "Ni", "Ni", "Ni", "Ni", "Ni"], "cell": [[7.378801, -0.0, -0.0], [0.0, 7.378801, -0.0], [0.0, 0.0, 19.057389]], "positions": [[3.07473, 4.954453, 14.376013], [4.304531, 1.265053, 15.427289], [3.07473, 3.251976, 15.909833], [4.304531, 5.379614, 16.408877], [3.07473, 7.372618, 17.054974], [4.304531, 2.057032, 17.678856], [3.07473, 4.133414, 18.191449], [4.304531, 6.157367, 18.790021], [0.61513, 0.814702, 0.331964], [1.84493, 2.904012, 0.885254], [0.61513, 4.940148, 1.484586], [1.84493, 6.964101, 2.083158], [0.61513, 1.661682, 2.595752], [1.84493, 3.724896, 3.219634], [0.61513, 5.717901, 3.86573], [1.84493, 0.466738, 4.364774], [1.84493, 6.941376, 13.893469], [3.07473, 1.690213, 13.394425], [1.84493, 3.683218, 12.748328], [3.07473, 5.746432, 12.124446], [1.84493, 0.444014, 11.611853], [3.07473, 2.467966, 11.013281], [1.84493, 4.504102, 10.413949], [3.07473, 6.593412, 9.860659], [1.84493, 1.250748, 9.261327], [3.07473, 3.2747, 8.662755], [1.84493, 5.351082, 8.150161], [3.07473, 0.035496, 7.526279], [1.84493, 2.0285, 6.880183], [3.07473, 4.156139, 6.381139], [1.84493, 6.143061, 5.898594], [3.07473, 2.453661, 4.847318], [5.534331, 4.954453, 14.376013], [6.764131, 1.265053, 15.427289], [5.534331, 3.251976, 15.909833], [6.764131, 5.379614, 16.408877], [5.534331, 7.372618, 17.054974], [6.764131, 2.057032, 17.678856], [5.534331, 4.133414, 18.191449], [6.764131, 6.157367, 18.790021], [3.07473, 0.814702, 0.331964], [4.304531, 2.904012, 0.885254], [3.07473, 4.940148, 1.484586], [4.304531, 6.964101, 2.083158], [3.07473, 1.661682, 2.595752], [4.304531, 3.724896, 3.219634], [3.07473, 5.717901, 3.86573], [4.304531, 0.466738, 4.364774], [4.304531, 6.941376, 13.893469], [5.534331, 1.690213, 13.394425], [4.304531, 3.683218, 12.748328], [5.534331, 5.746432, 12.124446], [4.304531, 0.444014, 11.611853], [5.534331, 2.467966, 11.013281], [4.304531, 4.504102, 10.413949], [5.534331, 6.593412, 9.860659], [4.304531, 1.250748, 9.261327], [5.534331, 3.2747, 8.662755], [4.304531, 5.351082, 8.150161], [5.534331, 0.035496, 7.526279], [4.304531, 2.0285, 6.880183], [5.534331, 4.156139, 6.381139], [4.304531, 6.143061, 5.898594], [5.534331, 2.453661, 4.847318], [0.61513, 4.954453, 14.376013], [1.84493, 1.265053, 15.427289], [0.61513, 3.251976, 15.909833], [1.84493, 5.379614, 16.408877], [0.61513, 7.372618, 17.054974], [1.84493, 2.057032, 17.678856], [0.61513, 4.133414, 18.191449], [1.84493, 6.157367, 18.790021], [5.534331, 0.814702, 0.331964], [6.764131, 2.904012, 0.885254], [5.534331, 4.940148, 1.484586], [6.764131, 6.964101, 2.083158], [5.534331, 1.661682, 2.595752], [6.764131, 3.724896, 3.219634], [5.534331, 5.717901, 3.86573], [6.764131, 0.466738, 4.364774], [6.764131, 6.941376, 13.893469], [0.61513, 1.690213, 13.394425], [6.764131, 3.683218, 12.748328], [0.61513, 5.746432, 12.124446], [6.764131, 0.444014, 11.611853], [0.61513, 2.467966, 11.013281], [6.764131, 4.504102, 10.413949], [0.61513, 6.593412, 9.860659], [6.764131, 1.250748, 9.261327], [0.61513, 3.2747, 8.662755], [6.764131, 5.351082, 8.150161], [0.61513, 0.035496, 7.526279], [6.764131, 2.0285, 6.880183], [0.61513, 4.156139, 6.381139], [6.764131, 6.143061, 5.898594], [0.61513, 2.453661, 4.847318]]}, "relaxed_by_dft_angstrom": {"symbols": ["Ni", "Ni", "Ni", "Ni", "Ni", "Ni", "Ni", "Ni", "Ni", "Ni", "Ni", "Ni", "Ni", "Ni", "Ni", "Ni", "Ni", "Ni", "Ni", "Ni", "Ni", "Ni", "Ni", "Ni", "Ni", "Ni", "Ni", "Ni", "Ni", "Ni", "Ni", "Ni", "Ni", "Ni", "Ni", "Ni", "Ni", "Ni", "Ni", "Ni", "Ni", "Ni", "Ni", "Ni", "Ni", "Ni", "Ni", "Ni", "Ni", "Ni", "Ni", "Ni", "Ni", "Ni", "Ni", "Ni", "Ni", "Ni", "Ni", "Ni", "Ni", "Ni", "Ni", "Ni", "Ni", "Ni", "Ni", "Ni", "Ni", "Ni", "Ni", "Ni", "Ni", "Ni", "Ni", "Ni", "Ni", "Ni", "Ni", "Ni", "Ni", "Ni", "Ni", "Ni", "Ni", "Ni", "Ni", "Ni", "Ni", "Ni", "Ni", "Ni", "Ni", "Ni", "Ni", "Ni"], "cell": [[7.378801, 0.0, 0.0], [0.0, 7.378801, 0.0], [0.0, 0.0, 19.057389]], "positions": [[3.07473, 4.957067, 14.374823], [4.304531, 1.267666, 15.428479], [3.07473, 3.258985, 15.918489], [4.304531, 5.375549, 16.419784], [3.07473, 7.376169, 17.06123], [4.304531, 2.056796, 17.678115], [3.07473, 4.130511, 18.196071], [4.304531, 6.160526, 18.795124], [0.61513, 0.817953, 0.330651], [1.84493, 2.90076, 0.886568], [0.61513, 4.936989, 1.479484], [1.84493, 6.967003, 2.078536], [0.61513, 1.661918, 2.596492], [1.84493, 3.721346, 3.213377], [0.61513, 5.721965, 3.854824], [1.84493, 0.459728, 4.356119], [1.84493, 6.948386, 13.884813], [3.07473, 1.686149, 13.383518], [1.84493, 3.686769, 12.742072], [3.07473, 5.746197, 12.125187], [1.84493, 0.441111, 11.607231], [3.07473, 2.471125, 11.008178], [1.84493, 4.507354, 10.415262], [3.07473, 6.590161, 9.859345], [1.84493, 1.247589, 9.266429], [3.07473, 3.277603, 8.667377], [1.84493, 5.351318, 8.149421], [3.07473, 0.031945, 7.532536], [1.84493, 2.032565, 6.891089], [3.07473, 4.149129, 6.389794], [1.84493, 6.140448, 5.899784], [3.07473, 2.451047, 4.846129], [5.534331, 4.957067, 14.374823], [6.764131, 1.267666, 15.428479], [5.534331, 3.258985, 15.918489], [6.764131, 5.375549, 16.419784], [5.534331, 7.376169, 17.06123], [6.764131, 2.056796, 17.678115], [5.534331, 4.130511, 18.196071], [6.764131, 6.160526, 18.795124], [3.07473, 0.817953, 0.330651], [4.304531, 2.90076, 0.886568], [3.07473, 4.936989, 1.479484], [4.304531, 6.967003, 2.078536], [3.07473, 1.661918, 2.596492], [4.304531, 3.721346, 3.213377], [3.07473, 5.721965, 3.854824], [4.304531, 0.459728, 4.356119], [4.304531, 6.948386, 13.884813], [5.534331, 1.686149, 13.383518], [4.304531, 3.686769, 12.742072], [5.534331, 5.746197, 12.125187], [4.304531, 0.441111, 11.607231], [5.534331, 2.471125, 11.008178], [4.304531, 4.507354, 10.415262], [5.534331, 6.590161, 9.859345], [4.304531, 1.247589, 9.266429], [5.534331, 3.277603, 8.667377], [4.304531, 5.351318, 8.149421], [5.534331, 0.031945, 7.532536], [4.304531, 2.032565, 6.891089], [5.534331, 4.149129, 6.389794], [4.304531, 6.140448, 5.899784], [5.534331, 2.451047, 4.846129], [0.61513, 4.957067, 14.374823], [1.84493, 1.267666, 15.428479], [0.61513, 3.258985, 15.918489], [1.84493, 5.375549, 16.419784], [0.61513, 7.376169, 17.06123], [1.84493, 2.056796, 17.678115], [0.61513, 4.130511, 18.196071], [1.84493, 6.160526, 18.795124], [5.534331, 0.817953, 0.330651], [6.764131, 2.90076, 0.886568], [5.534331, 4.936989, 1.479484], [6.764131, 6.967003, 2.078536], [5.534331, 1.661918, 2.596492], [6.764131, 3.721346, 3.213377], [5.534331, 5.721965, 3.854824], [6.764131, 0.459728, 4.356119], [6.764131, 6.948386, 13.884813], [0.61513, 1.686149, 13.383518], [6.764131, 3.686769, 12.742072], [0.61513, 5.746197, 12.125187], [6.764131, 0.441111, 11.607231], [0.61513, 2.471125, 11.008178], [6.764131, 4.507354, 10.415262], [0.61513, 6.590161, 9.859345], [6.764131, 1.247589, 9.266429], [0.61513, 3.277603, 8.667377], [6.764131, 5.351318, 8.149421], [0.61513, 0.031945, 7.532536], [6.764131, 2.032565, 6.891089], [0.61513, 4.149129, 6.389794], [6.764131, 6.140448, 5.899784], [0.61513, 2.451047, 4.846129]]}}, {"cell": "Σ9(221) tilt boundary with one C", "site": "interstitial, with like sites only 2.46 Å apart, 8 neighbours at 1.91–2.45 Å and the next at 3.15", "energy_from_the_grain_eV": -0.661, "dft_version": "0.2.0", "k_mesh": [5, 5, 2], "energy_eV": -561389.744803671, "stress_GPa": [[0.8591, -0.0, -0.0], [-0.0, -0.595, 0.2346], [-0.0, 0.2346, -1.3865]], "total_site_moment_bohr_magnetons": 74.42, "start_made_by": "relaxation in the learned potential PET-OMat", "start_angstrom": {"symbols": ["Ni", "Ni", "Ni", "Ni", "Ni", "Ni", "Ni", "Ni", "Ni", "Ni", "Ni", "Ni", "Ni", "Ni", "Ni", "Ni", "Ni", "Ni", "Ni", "Ni", "Ni", "Ni", "Ni", "Ni", "Ni", "Ni", "Ni", "Ni", "Ni", "Ni", "Ni", "Ni", "Ni", "Ni", "Ni", "Ni", "Ni", "Ni", "Ni", "Ni", "Ni", "Ni", "Ni", "Ni", "Ni", "Ni", "Ni", "Ni", "Ni", "Ni", "Ni", "Ni", "Ni", "Ni", "Ni", "Ni", "Ni", "Ni", "Ni", "Ni", "Ni", "Ni", "Ni", "Ni", "Ni", "Ni", "Ni", "Ni", "Ni", "Ni", "Ni", "Ni", "Ni", "Ni", "Ni", "Ni", "Ni", "Ni", "Ni", "Ni", "Ni", "Ni", "Ni", "Ni", "Ni", "Ni", "Ni", "Ni", "Ni", "Ni", "Ni", "Ni", "Ni", "Ni", "Ni", "Ni", "C"], "cell": [[7.378801, 0.0, 0.0], [0.0, 7.378801, 0.0], [0.0, 0.0, 19.057389]], "positions": [[3.075204, 4.944818, 14.377528], [4.304965, 1.290771, 15.424282], [3.075204, 3.273563, 15.930794], [4.30519, 5.400363, 16.412373], [3.075204, 7.401189, 17.052518], [4.305331, 2.075731, 17.678222], [3.075204, 4.155822, 18.190543], [4.304381, 6.190789, 18.780842], [0.616669, 0.841883, 0.331462], [1.843052, 2.926449, 0.877043], [0.615882, 4.979232, 1.455355], [1.848374, 7.002439, 2.083813], [0.616888, 1.685631, 2.600348], [1.835476, 3.759154, 3.173221], [0.6133, 5.762266, 3.830912], [1.843635, 0.493696, 4.419938], [1.844915, 6.938869, 13.908774], [3.075204, 1.663654, 13.380492], [1.845254, 3.664905, 12.753153], [3.075204, 5.727617, 12.147157], [1.84643, 0.416563, 11.617695], [3.075204, 2.444433, 11.018398], [1.845731, 4.483445, 10.4363], [3.075204, 6.564946, 9.878041], [1.844879, 1.212624, 9.276164], [3.075204, 3.242794, 8.691638], [1.84357, 5.328597, 8.184477], [3.075204, -0.013211, 7.507524], [1.826116, 1.993567, 6.872752], [3.075204, 4.155163, 6.466955], [1.825568, 6.076256, 5.894119], [3.075204, 2.578303, 4.82176], [5.534667, 4.944301, 14.376886], [6.764605, 1.29045, 15.424927], [5.535084, 3.273208, 15.930607], [6.764605, 5.401409, 16.410536], [5.53471, 7.400937, 17.053434], [6.764605, 2.07492, 17.67956], [5.535079, 4.156405, 18.189875], [6.764605, 6.192323, 18.781929], [3.075204, 0.840553, 0.328495], [4.307357, 2.926449, 0.877043], [3.075204, 4.974194, 1.457894], [4.302035, 7.002439, 2.083813], [3.075204, 1.695069, 2.579335], [4.314933, 3.759154, 3.173221], [3.075204, 5.733247, 3.834515], [4.306774, 0.493696, 4.419938], [4.305494, 6.938869, 13.908774], [5.534697, 1.664459, 13.38129], [4.305155, 3.664905, 12.753153], [5.533973, 5.730129, 12.14234], [4.303978, 0.416563, 11.617695], [5.534052, 2.445214, 11.016572], [4.304678, 4.483445, 10.4363], [5.535668, 6.56655, 9.879113], [4.30553, 1.212624, 9.276164], [5.536868, 3.243853, 8.690873], [4.306839, 5.328597, 8.184477], [5.557849, -0.019032, 7.556657], [4.324293, 1.993567, 6.872752], [5.534714, 4.120461, 6.447229], [4.324841, 6.076256, 5.894119], [5.567319, 2.531376, 4.817586], [0.615742, 4.944301, 14.376886], [1.845443, 1.290771, 15.424282], [0.615325, 3.273208, 15.930607], [1.845219, 5.400363, 16.412373], [0.615699, 7.400937, 17.053434], [1.845078, 2.075731, 17.678222], [0.61533, 4.156405, 18.189875], [1.846028, 6.190789, 18.780842], [5.53374, 0.841883, 0.331462], [6.764605, 2.927204, 0.877227], [5.534527, 4.979232, 1.455355], [6.764605, 7.003648, 2.078787], [5.533521, 1.685631, 2.600348], [6.764605, 3.768592, 3.171898], [5.537109, 5.762266, 3.830912], [6.764605, 0.489827, 4.386996], [6.764605, 6.937976, 13.910435], [0.615712, 1.664459, 13.38129], [6.764605, 3.66472, 12.752325], [0.616436, 5.730129, 12.14234], [6.764605, 0.418501, 11.620998], [0.616357, 2.445214, 11.016572], [6.764605, 4.488064, 10.441698], [0.614741, 6.56655, 9.879113], [6.764605, 1.220838, 9.275844], [0.61354, 3.243853, 8.690873], [6.764605, 5.319005, 8.175248], [0.59256, -0.019032, 7.556657], [6.764605, 1.996354, 6.882654], [0.615694, 4.120461, 6.447229], [6.764605, 6.100475, 5.890769], [0.58309, 2.531376, 4.817586], [3.075204, 0.922517, 5.837922]]}, "relaxed_by_dft_angstrom": {"symbols": ["Ni", "Ni", "Ni", "Ni", "Ni", "Ni", "Ni", "Ni", "Ni", "Ni", "Ni", "Ni", "Ni", "Ni", "Ni", "Ni", "Ni", "Ni", "Ni", "Ni", "Ni", "Ni", "Ni", "Ni", "Ni", "Ni", "Ni", "Ni", "Ni", "Ni", "Ni", "Ni", "Ni", "Ni", "Ni", "Ni", "Ni", "Ni", "Ni", "Ni", "Ni", "Ni", "Ni", "Ni", "Ni", "Ni", "Ni", "Ni", "Ni", "Ni", "Ni", "Ni", "Ni", "Ni", "Ni", "Ni", "Ni", "Ni", "Ni", "Ni", "Ni", "Ni", "Ni", "Ni", "Ni", "Ni", "Ni", "Ni", "Ni", "Ni", "Ni", "Ni", "Ni", "Ni", "Ni", "Ni", "Ni", "Ni", "Ni", "Ni", "Ni", "Ni", "Ni", "Ni", "Ni", "Ni", "Ni", "Ni", "Ni", "Ni", "Ni", "Ni", "Ni", "Ni", "Ni", "Ni", "C"], "cell": [[7.378801, 0.0, 0.0], [0.0, 7.378801, 0.0], [0.0, 0.0, 19.057389]], "positions": [[3.075204, 4.947713, 14.380697], [4.305811, 1.286812, 15.425714], [3.075204, 3.271103, 15.92698], [4.305714, 5.399226, 16.414801], [3.075204, 7.40023, 17.053908], [4.305504, 2.077211, 17.67749], [3.075204, 4.154011, 18.190273], [4.304198, 6.185774, 18.783861], [0.616378, 0.842104, 0.329314], [1.841282, 2.928553, 0.877002], [0.615588, 4.971726, 1.464029], [1.848384, 6.994556, 2.071543], [0.615675, 1.685282, 2.591915], [1.836931, 3.754639, 3.188162], [0.616421, 5.755633, 3.843173], [1.845568, 0.490793, 4.384127], [1.845394, 6.938856, 13.903328], [3.075204, 1.664045, 13.3818], [1.845534, 3.666374, 12.756911], [3.075204, 5.724978, 12.147274], [1.846627, 0.418285, 11.618852], [3.075204, 2.44898, 11.021226], [1.84549, 4.481065, 10.433036], [3.075204, 6.561113, 9.884427], [1.844217, 1.220821, 9.286298], [3.075204, 3.248001, 8.681075], [1.842985, 5.32591, 8.182793], [3.075204, -0.006655, 7.544725], [1.8331, 1.992052, 6.872029], [3.075204, 4.16859, 6.430189], [1.826929, 6.122433, 5.909307], [3.075204, 2.549007, 4.826495], [5.534979, 4.948483, 14.378557], [6.764605, 1.287004, 15.42703], [5.535078, 3.272667, 15.926641], [6.764605, 5.402003, 16.41127], [5.534597, 7.400095, 17.057306], [6.764605, 2.076715, 17.678631], [5.535538, 4.155808, 18.189968], [6.764605, 6.188971, 18.787035], [3.075204, 0.841451, 0.323202], [4.309127, 2.928553, 0.877002], [3.075204, 4.966188, 1.46439], [4.302025, 6.994556, 2.071543], [3.075204, 1.698256, 2.567979], [4.313477, 3.754639, 3.188162], [3.075204, 5.731793, 3.837751], [4.304841, 0.490793, 4.384127], [4.305015, 6.938856, 13.903328], [5.535025, 1.6661, 13.383709], [4.304874, 3.666374, 12.756911], [5.534433, 5.727625, 12.140082], [4.303782, 0.418285, 11.618852], [5.533528, 2.449674, 11.020082], [4.304919, 4.481065, 10.433036], [5.535412, 6.566876, 9.880494], [4.306191, 1.220821, 9.286298], [5.53466, 3.247555, 8.680881], [4.307423, 5.32591, 8.182793], [5.566137, -0.010113, 7.571712], [4.317309, 1.992052, 6.872029], [5.528583, 4.133097, 6.423324], [4.32348, 6.122433, 5.909307], [5.564921, 2.514039, 4.82046], [0.615429, 4.948483, 14.378557], [1.844597, 1.286812, 15.425714], [0.615331, 3.272667, 15.926641], [1.844694, 5.399226, 16.414801], [0.615812, 7.400095, 17.057306], [1.844905, 2.077211, 17.67749], [0.614871, 4.155808, 18.189968], [1.846211, 6.185774, 18.783861], [5.534031, 0.842104, 0.329314], [6.764605, 2.929065, 0.878494], [5.53482, 4.971726, 1.464029], [6.764605, 6.997921, 2.081741], [5.534734, 1.685282, 2.591915], [6.764605, 3.767012, 3.185404], [5.533988, 5.755633, 3.843173], [6.764605, 0.48634, 4.37369], [6.764605, 6.939101, 13.906328], [0.615384, 1.6661, 13.383709], [6.764605, 3.666806, 12.753752], [0.615975, 5.727625, 12.140082], [6.764605, 0.420803, 11.621666], [0.616881, 2.449674, 11.020082], [6.764605, 4.48569, 10.43655], [0.614997, 6.566876, 9.880494], [6.764605, 1.232175, 9.281205], [0.615749, 3.247555, 8.680881], [6.764605, 5.316941, 8.170318], [0.584272, -0.010113, 7.571712], [6.764605, 2.008299, 6.88296], [0.621826, 4.133097, 6.423324], [6.764605, 6.115358, 5.897107], [0.585488, 2.514039, 4.82046], [3.075204, 0.852119, 5.841383]]}}, {"cell": "Σ9(221) tilt boundary with one C", "site": "interstitial, with like sites only 2.46 Å apart, 5 neighbours at 1.81–1.89 Å and the next at 2.72", "energy_from_the_grain_eV": -0.347, "dft_version": "0.2.0", "k_mesh": [5, 5, 2], "energy_eV": -561389.4249244625, "stress_GPa": [[0.5164, -0.0, -0.0], [-0.0, -1.3268, 0.0887], [-0.0, 0.0887, -1.635]], "total_site_moment_bohr_magnetons": 74.01, "start_made_by": "relaxation in the learned potential PET-OMat", "start_angstrom": {"symbols": ["Ni", "Ni", "Ni", "Ni", "Ni", "Ni", "Ni", "Ni", "Ni", "Ni", "Ni", "Ni", "Ni", "Ni", "Ni", "Ni", "Ni", "Ni", "Ni", "Ni", "Ni", "Ni", "Ni", "Ni", "Ni", "Ni", "Ni", "Ni", "Ni", "Ni", "Ni", "Ni", "Ni", "Ni", "Ni", "Ni", "Ni", "Ni", "Ni", "Ni", "Ni", "Ni", "Ni", "Ni", "Ni", "Ni", "Ni", "Ni", "Ni", "Ni", "Ni", "Ni", "Ni", "Ni", "Ni", "Ni", "Ni", "Ni", "Ni", "Ni", "Ni", "Ni", "Ni", "Ni", "Ni", "Ni", "Ni", "Ni", "Ni", "Ni", "Ni", "Ni", "Ni", "Ni", "Ni", "Ni", "Ni", "Ni", "Ni", "Ni", "Ni", "Ni", "Ni", "Ni", "Ni", "Ni", "Ni", "Ni", "Ni", "Ni", "Ni", "Ni", "Ni", "Ni", "Ni", "Ni", "C"], "cell": [[7.378801, 0.0, 0.0], [0.0, 7.378801, 0.0], [0.0, 0.0, 19.057389]], "positions": [[3.078392, 4.97265, 14.382222], [4.309231, 1.275589, 15.429241], [3.078392, 3.263789, 15.907693], [4.308917, 5.374745, 16.421158], [3.078392, 7.374937, 17.048192], [4.308472, 2.058215, 17.665103], [3.078392, 4.125282, 18.18562], [4.31142, 6.158751, 18.779993], [0.616189, 0.824249, 0.314924], [1.851581, 2.893776, 0.877038], [0.617773, 4.929815, 1.475778], [1.839339, 6.962903, 2.041126], [0.615681, 1.662727, 2.589515], [1.826085, 3.706475, 3.222328], [0.594553, 5.733263, 3.844704], [1.825481, 0.445122, 4.308327], [1.848522, 6.95778, 13.895208], [3.078392, 1.696916, 13.393519], [1.848074, 3.698757, 12.759307], [3.078392, 5.757555, 12.13814], [1.848517, 0.45003, 11.622471], [3.078392, 2.48097, 11.035941], [1.849518, 4.518874, 10.434279], [3.078392, 6.599206, 9.874883], [1.849443, 1.259242, 9.294337], [3.078392, 3.293029, 8.696727], [1.850127, 5.362731, 8.166152], [3.078392, 0.042462, 7.553788], [1.837682, 2.044731, 6.948069], [3.078392, 4.169997, 6.395834], [1.82885, 6.184269, 5.914838], [3.078392, 2.338946, 4.906505], [5.539008, 4.9717, 14.38399], [6.767793, 1.277393, 15.4308], [5.538427, 3.264736, 15.913015], [6.767793, 5.374507, 16.425951], [5.539262, 7.376527, 17.053237], [6.767793, 2.062524, 17.672004], [5.537614, 4.127706, 18.194729], [6.767793, 6.159146, 18.789775], [3.078392, 0.815784, 0.307183], [4.305204, 2.893776, 0.877038], [3.078392, 4.933536, 1.436712], [4.317446, 6.962903, 2.041126], [3.078392, 1.62616, 2.567518], [4.3307, 3.706475, 3.222328], [3.078392, 5.796657, 3.819986], [4.331304, 0.445122, 4.308327], [4.308263, 6.95778, 13.895208], [5.538257, 1.696397, 13.392362], [4.30871, 3.698757, 12.759307], [5.537841, 5.757455, 12.140079], [4.308267, 0.45003, 11.622471], [5.537977, 2.483388, 11.028139], [4.307267, 4.518874, 10.434279], [5.538389, 6.599823, 9.878855], [4.307342, 1.259242, 9.294337], [5.53803, 3.294753, 8.696312], [4.306657, 5.362731, 8.166152], [5.539565, 0.041221, 7.558237], [4.319103, 2.044731, 6.948069], [5.552806, 4.15517, 6.414886], [4.327935, 6.184269, 5.914838], [5.560889, 2.415219, 4.880478], [0.617777, 4.9717, 14.38399], [1.847554, 1.275589, 15.429241], [0.618358, 3.264736, 15.913015], [1.847868, 5.374745, 16.421158], [0.617523, 7.376527, 17.053237], [1.848313, 2.058215, 17.665103], [0.61917, 4.127706, 18.194729], [1.845365, 6.158751, 18.779993], [5.540596, 0.824249, 0.314924], [6.767793, 2.901063, 0.885894], [5.539012, 4.929815, 1.475778], [6.767793, 6.968343, 2.057286], [5.541104, 1.662727, 2.589515], [6.767793, 3.709663, 3.225175], [5.562231, 5.733263, 3.844704], [6.767793, 0.442834, 4.336755], [6.767793, 6.958998, 13.895973], [0.618528, 1.696397, 13.392362], [6.767793, 3.697846, 12.758399], [0.618944, 5.757455, 12.140079], [6.767793, 0.451153, 11.622142], [0.618807, 2.483388, 11.028139], [6.767793, 4.520692, 10.436611], [0.618396, 6.599823, 9.878855], [6.767793, 1.258229, 9.289751], [0.618755, 3.294753, 8.696312], [6.767793, 5.366226, 8.168994], [0.61722, 0.041221, 7.558237], [6.767793, 2.047285, 6.936911], [0.603979, 4.15517, 6.414886], [6.767793, 6.15466, 5.91361], [0.595895, 2.415219, 4.880478], [3.078392, 4.129971, 4.547015]]}, "relaxed_by_dft_angstrom": {"symbols": ["Ni", "Ni", "Ni", "Ni", "Ni", "Ni", "Ni", "Ni", "Ni", "Ni", "Ni", "Ni", "Ni", "Ni", "Ni", "Ni", "Ni", "Ni", "Ni", "Ni", "Ni", "Ni", "Ni", "Ni", "Ni", "Ni", "Ni", "Ni", "Ni", "Ni", "Ni", "Ni", "Ni", "Ni", "Ni", "Ni", "Ni", "Ni", "Ni", "Ni", "Ni", "Ni", "Ni", "Ni", "Ni", "Ni", "Ni", "Ni", "Ni", "Ni", "Ni", "Ni", "Ni", "Ni", "Ni", "Ni", "Ni", "Ni", "Ni", "Ni", "Ni", "Ni", "Ni", "Ni", "Ni", "Ni", "Ni", "Ni", "Ni", "Ni", "Ni", "Ni", "Ni", "Ni", "Ni", "Ni", "Ni", "Ni", "Ni", "Ni", "Ni", "Ni", "Ni", "Ni", "Ni", "Ni", "Ni", "Ni", "Ni", "Ni", "Ni", "Ni", "Ni", "Ni", "Ni", "Ni", "C"], "cell": [[7.378801, 0.0, 0.0], [0.0, 7.378801, 0.0], [0.0, 0.0, 19.057389]], "positions": [[3.078392, 4.972419, 14.381999], [4.309824, 1.273889, 15.429275], [3.078392, 3.262254, 15.907373], [4.309209, 5.372997, 16.421759], [3.078392, 7.374074, 17.048324], [4.307817, 2.057707, 17.665097], [3.078392, 4.126764, 18.184747], [4.312034, 6.161429, 18.779147], [0.616811, 0.827659, 0.314392], [1.852521, 2.895949, 0.875681], [0.618365, 4.933162, 1.474994], [1.838042, 6.9706, 2.039911], [0.617877, 1.667028, 2.591233], [1.827187, 3.718726, 3.224268], [0.590523, 5.743781, 3.836066], [1.824412, 0.450888, 4.32352], [1.848695, 6.956854, 13.895316], [3.078392, 1.696699, 13.393607], [1.848073, 3.698265, 12.75925], [3.078392, 5.757205, 12.137369], [1.847975, 0.449319, 11.622809], [3.078392, 2.476352, 11.035825], [1.84917, 4.516892, 10.435716], [3.078392, 6.598273, 9.875096], [1.847915, 1.252528, 9.290222], [3.078392, 3.28215, 8.707758], [1.847504, 5.359928, 8.172463], [3.078392, 0.031775, 7.548162], [1.840957, 2.039239, 6.944025], [3.078392, 4.160315, 6.417028], [1.83131, 6.164903, 5.908807], [3.078392, 2.362145, 4.899717], [5.538624, 4.972366, 14.383639], [6.767793, 1.276984, 15.430658], [5.537841, 3.263646, 15.91142], [6.767793, 5.37343, 16.424848], [5.540016, 7.376184, 17.053711], [6.767793, 2.062399, 17.670259], [5.537093, 4.128409, 18.194377], [6.767793, 6.15939, 18.791625], [3.078392, 0.817019, 0.309239], [4.304263, 2.895949, 0.875681], [3.078392, 4.938457, 1.432646], [4.318743, 6.9706, 2.039911], [3.078392, 1.627695, 2.569504], [4.329598, 3.718726, 3.224268], [3.078392, 5.805805, 3.805353], [4.332373, 0.450888, 4.32352], [4.308089, 6.956854, 13.895316], [5.538365, 1.696744, 13.393403], [4.308712, 3.698265, 12.75925], [5.538025, 5.757969, 12.139592], [4.30881, 0.449319, 11.622809], [5.53797, 2.480445, 11.028346], [4.307614, 4.516892, 10.435716], [5.538893, 6.599221, 9.877629], [4.30887, 1.252528, 9.290222], [5.536871, 3.287705, 8.698419], [4.30928, 5.359928, 8.172463], [5.53582, 0.034968, 7.547944], [4.315828, 2.039239, 6.944025], [5.556854, 4.146657, 6.426966], [4.325475, 6.164903, 5.908807], [5.56193, 2.420903, 4.875278], [0.618161, 4.972366, 14.383639], [1.84696, 1.273889, 15.429275], [0.618943, 3.263646, 15.91142], [1.847576, 5.372997, 16.421759], [0.616769, 7.376184, 17.053711], [1.848968, 2.057707, 17.665097], [0.619692, 4.128409, 18.194377], [1.844751, 6.161429, 18.779147], [5.539974, 0.827659, 0.314392], [6.767793, 2.902818, 0.88587], [5.538419, 4.933162, 1.474994], [6.767793, 6.978592, 2.053533], [5.538907, 1.667028, 2.591233], [6.767793, 3.71442, 3.220382], [5.566262, 5.743781, 3.836066], [6.767793, 0.445105, 4.342902], [6.767793, 6.958805, 13.896446], [0.61842, 1.696744, 13.393403], [6.767793, 3.697828, 12.75854], [0.61876, 5.757969, 12.139592], [6.767793, 0.450835, 11.621225], [0.618814, 2.480445, 11.028346], [6.767793, 4.518076, 10.437284], [0.617892, 6.599221, 9.877629], [6.767793, 1.253065, 9.284327], [0.619913, 3.287705, 8.698419], [6.767793, 5.363466, 8.172467], [0.620964, 0.034968, 7.547944], [6.767793, 2.038728, 6.931477], [0.599931, 4.146657, 6.426966], [6.767793, 6.142739, 5.909688], [0.594855, 2.420903, 4.875278], [3.078392, 4.160684, 4.565313]]}}, {"cell": "Σ9(221) tilt boundary with one C", "site": "interstitial, with like sites only 2.46 Å apart, 6 neighbours at 1.84–1.86 Å and the next at 2.97", "energy_from_the_grain_eV": -0.235, "dft_version": "0.2.0", "k_mesh": [5, 5, 2], "energy_eV": -561389.3106575669, "stress_GPa": [[0.2878, -0.0, -0.0], [-0.0, -1.3025, -0.1419], [-0.0, -0.1419, -1.7595]], "total_site_moment_bohr_magnetons": 73.35, "start_made_by": "relaxation in the learned potential PET-OMat", "start_angstrom": {"symbols": ["Ni", "Ni", "Ni", "Ni", "Ni", "Ni", "Ni", "Ni", "Ni", "Ni", "Ni", "Ni", "Ni", "Ni", "Ni", "Ni", "Ni", "Ni", "Ni", "Ni", "Ni", "Ni", "Ni", "Ni", "Ni", "Ni", "Ni", "Ni", "Ni", "Ni", "Ni", "Ni", "Ni", "Ni", "Ni", "Ni", "Ni", "Ni", "Ni", "Ni", "Ni", "Ni", "Ni", "Ni", "Ni", "Ni", "Ni", "Ni", "Ni", "Ni", "Ni", "Ni", "Ni", "Ni", "Ni", "Ni", "Ni", "Ni", "Ni", "Ni", "Ni", "Ni", "Ni", "Ni", "Ni", "Ni", "Ni", "Ni", "Ni", "Ni", "Ni", "Ni", "Ni", "Ni", "Ni", "Ni", "Ni", "Ni", "Ni", "Ni", "Ni", "Ni", "Ni", "Ni", "Ni", "Ni", "Ni", "Ni", "Ni", "Ni", "Ni", "Ni", "Ni", "Ni", "Ni", "Ni", "C"], "cell": [[7.378801, 0.0, 0.0], [0.0, 7.378801, 0.0], [0.0, 0.0, 19.057389]], "positions": [[3.050281, 4.858243, 14.350427], [4.278053, 1.32866, 15.477159], [3.052642, 3.268158, 15.975632], [4.291111, 5.386133, 16.395068], [3.066179, 7.380759, 17.066073], [4.290343, 2.062893, 17.72251], [3.061531, 4.149225, 18.208331], [4.293163, 6.172904, 18.795299], [0.604255, 0.819781, 0.344625], [1.832726, 2.90909, 0.894249], [0.602979, 4.947717, 1.481241], [1.832726, 6.972728, 2.083841], [0.603606, 1.66628, 2.601239], [1.832726, 3.728608, 3.212983], [0.603525, 5.728322, 3.846961], [1.832726, 0.461598, 4.362291], [1.832726, 6.910183, 13.897955], [3.040658, 1.692732, 13.40277], [1.832726, 3.657961, 12.687229], [3.042847, 5.723243, 12.119408], [1.832726, 0.429839, 11.613852], [3.057907, 2.456568, 10.970752], [1.832726, 4.499906, 10.386897], [3.060601, 6.57768, 9.845459], [1.832726, 1.227712, 9.248514], [3.060869, 3.26461, 8.644228], [1.832726, 5.343594, 8.131451], [3.062185, 0.020115, 7.512214], [1.832726, 2.018644, 6.87586], [3.061734, 4.140871, 6.379323], [1.832726, 6.126746, 5.886293], [3.061557, 2.452488, 4.838412], [5.522127, 4.806997, 14.361946], [6.766201, 1.32866, 15.477159], [5.522127, 3.267111, 16.010469], [6.753143, 5.386133, 16.395068], [5.522127, 7.384224, 17.053251], [6.753911, 2.062893, 17.72251], [5.522127, 4.153311, 18.223034], [6.75109, 6.172904, 18.795299], [3.061198, 0.819781, 0.344625], [4.291622, 2.911146, 0.904274], [3.062474, 4.947717, 1.481241], [4.291949, 6.973924, 2.083269], [3.061846, 1.66628, 2.601239], [4.292183, 3.729715, 3.218083], [3.061928, 5.728322, 3.846961], [4.291805, 0.46219, 4.361697], [4.246377, 6.882643, 14.086142], [5.522127, 1.759258, 13.45482], [4.277669, 3.664473, 12.67725], [5.522127, 5.692814, 12.111978], [4.254387, 0.446832, 11.592201], [5.522127, 2.482208, 10.951749], [4.285412, 4.502819, 10.381099], [5.522127, 6.576815, 9.81772], [4.29377, 1.23415, 9.236699], [5.522127, 3.270139, 8.63733], [4.290141, 5.3444, 8.12792], [5.522127, 0.02192, 7.504572], [4.29166, 2.019614, 6.871663], [5.522127, 4.142422, 6.374148], [4.290893, 6.12664, 5.884073], [5.522127, 2.451015, 4.838087], [0.615172, 4.858243, 14.350427], [1.832726, 1.264016, 15.437788], [0.61281, 3.268158, 15.975632], [1.832726, 5.396946, 16.394751], [0.599274, 7.380759, 17.066073], [1.832726, 2.052543, 17.700656], [0.603922, 4.149225, 18.208331], [1.832726, 6.172032, 18.794979], [5.522127, 0.81926, 0.343905], [6.752631, 2.911146, 0.904274], [5.522127, 4.949318, 1.48636], [6.752305, 6.973924, 2.083269], [5.522127, 1.665876, 2.601915], [6.75207, 3.729715, 3.218083], [5.522127, 5.729752, 3.848037], [6.752448, 0.46219, 4.361697], [6.797876, 6.882643, 14.086142], [0.624794, 1.692732, 13.40277], [6.766585, 3.664473, 12.67725], [0.622606, 5.723243, 12.119408], [6.789867, 0.446832, 11.592201], [0.607546, 2.456568, 10.970752], [6.758842, 4.502819, 10.381099], [0.604851, 6.57768, 9.845459], [6.750484, 1.23415, 9.236699], [0.604584, 3.26461, 8.644228], [6.754113, 5.3444, 8.12792], [0.603268, 0.020115, 7.512214], [6.752594, 2.019614, 6.871663], [0.603718, 4.140871, 6.379323], [6.753361, 6.12664, 5.884073], [0.603895, 2.452488, 4.838412], [5.522127, 7.390867, 12.87344]]}, "relaxed_by_dft_angstrom": {"symbols": ["Ni", "Ni", "Ni", "Ni", "Ni", "Ni", "Ni", "Ni", "Ni", "Ni", "Ni", "Ni", "Ni", "Ni", "Ni", "Ni", "Ni", "Ni", "Ni", "Ni", "Ni", "Ni", "Ni", "Ni", "Ni", "Ni", "Ni", "Ni", "Ni", "Ni", "Ni", "Ni", "Ni", "Ni", "Ni", "Ni", "Ni", "Ni", "Ni", "Ni", "Ni", "Ni", "Ni", "Ni", "Ni", "Ni", "Ni", "Ni", "Ni", "Ni", "Ni", "Ni", "Ni", "Ni", "Ni", "Ni", "Ni", "Ni", "Ni", "Ni", "Ni", "Ni", "Ni", "Ni", "Ni", "Ni", "Ni", "Ni", "Ni", "Ni", "Ni", "Ni", "Ni", "Ni", "Ni", "Ni", "Ni", "Ni", "Ni", "Ni", "Ni", "Ni", "Ni", "Ni", "Ni", "Ni", "Ni", "Ni", "Ni", "Ni", "Ni", "Ni", "Ni", "Ni", "Ni", "Ni", "C"], "cell": [[7.378801, 0.0, 0.0], [0.0, 7.378801, 0.0], [0.0, 0.0, 19.057389]], "positions": [[3.048279, 4.861993, 14.352746], [4.27734, 1.324076, 15.477977], [3.054149, 3.267721, 15.96864], [4.292451, 5.388856, 16.396356], [3.066268, 7.383331, 17.069812], [4.289799, 2.067281, 17.720111], [3.060858, 4.150509, 18.206314], [4.293634, 6.171781, 18.797564], [0.603402, 0.821464, 0.34387], [1.832726, 2.911358, 0.894234], [0.603308, 4.947106, 1.483477], [1.832726, 6.973302, 2.083055], [0.603424, 1.668047, 2.600388], [1.832726, 3.728548, 3.216229], [0.603548, 5.728981, 3.847895], [1.832726, 0.460665, 4.359228], [1.832726, 6.911874, 13.896008], [3.040424, 1.690252, 13.403405], [1.832726, 3.653874, 12.694191], [3.042954, 5.720836, 12.117232], [1.832726, 0.424796, 11.611545], [3.057256, 2.457689, 10.973777], [1.832726, 4.493466, 10.388961], [3.059786, 6.57231, 9.840336], [1.832726, 1.227576, 9.25209], [3.061461, 3.263593, 8.644362], [1.832726, 5.34078, 8.131287], [3.061799, 0.0201, 7.513871], [1.832726, 2.019264, 6.876817], [3.061982, 4.141962, 6.375931], [1.832726, 6.128459, 5.886505], [3.061453, 2.44925, 4.840168], [5.522127, 4.818796, 14.362761], [6.766914, 1.324076, 15.477977], [5.522127, 3.269292, 15.995623], [6.751803, 5.388856, 16.396356], [5.522127, 7.38727, 17.061027], [6.754455, 2.067281, 17.720111], [5.522127, 4.152758, 18.219967], [6.75062, 6.171781, 18.797564], [3.06205, 0.821464, 0.34387], [4.291019, 2.914098, 0.903329], [3.062144, 4.947106, 1.483477], [4.292069, 6.974169, 2.083836], [3.062028, 1.668047, 2.600388], [4.292122, 3.730132, 3.221779], [3.061905, 5.728981, 3.847895], [4.291916, 0.462046, 4.35977], [4.243546, 6.885145, 14.08574], [5.522127, 1.757178, 13.458602], [4.273604, 3.663164, 12.689369], [5.522127, 5.686335, 12.106856], [4.253319, 0.444851, 11.582024], [5.522127, 2.482907, 10.957706], [4.282901, 4.498517, 10.382104], [5.522127, 6.572545, 9.813354], [4.294789, 1.236478, 9.23402], [5.522127, 3.271522, 8.640176], [4.290406, 5.341764, 8.127504], [5.522127, 0.021343, 7.503686], [4.29213, 2.018962, 6.874479], [5.522127, 4.144235, 6.373667], [4.290661, 6.128538, 5.885061], [5.522127, 2.449707, 4.840252], [0.617174, 4.861993, 14.352746], [1.832726, 1.265268, 15.439603], [0.611303, 3.267721, 15.96864], [1.832726, 5.400162, 16.393636], [0.599185, 7.383331, 17.069812], [1.832726, 2.056368, 17.701015], [0.604594, 4.150509, 18.206314], [1.832726, 6.172678, 18.795027], [5.522127, 0.822552, 0.344369], [6.753234, 2.914098, 0.903329], [5.522127, 4.948445, 1.488343], [6.752184, 6.974169, 2.083836], [5.522127, 1.668656, 2.601229], [6.752131, 3.730132, 3.221779], [5.522127, 5.730105, 3.849519], [6.752338, 0.462046, 4.35977], [6.800708, 6.885145, 14.08574], [0.625029, 1.690252, 13.403405], [6.77065, 3.663164, 12.689369], [0.622499, 5.720836, 12.117232], [6.790935, 0.444851, 11.582024], [0.608197, 2.457689, 10.973777], [6.761352, 4.498517, 10.382104], [0.605667, 6.57231, 9.840336], [6.749464, 1.236478, 9.23402], [0.603992, 3.263593, 8.644362], [6.753847, 5.341764, 8.127504], [0.603653, 0.0201, 7.513871], [6.752124, 2.018962, 6.874479], [0.603471, 4.141962, 6.375931], [6.753593, 6.128538, 5.885061], [0.604, 2.44925, 4.840168], [5.522127, 7.385225, 12.862294]]}}, {"cell": "clean Σ5(100) twist boundary", "dft_version": "0.2.0", "k_mesh": [4, 4, 2], "energy_eV": -584519.1276178955, "stress_GPa": [[1.8382, 0.0, -0.0], [0.0, 1.8382, -0.0], [-0.0, -0.0, 0.2944]], "total_site_moment_bohr_magnetons": 81.76, "start_made_by": "relaxation in the learned potential PET-OMat", "start_angstrom": {"symbols": ["Ni", "Ni", "Ni", "Ni", "Ni", "Ni", "Ni", "Ni", "Ni", "Ni", "Ni", "Ni", "Ni", "Ni", "Ni", "Ni", "Ni", "Ni", "Ni", "Ni", "Ni", "Ni", "Ni", "Ni", "Ni", "Ni", "Ni", "Ni", "Ni", "Ni", "Ni", "Ni", "Ni", "Ni", "Ni", "Ni", "Ni", "Ni", "Ni", "Ni", "Ni", "Ni", "Ni", "Ni", "Ni", "Ni", "Ni", "Ni", "Ni", "Ni", "Ni", "Ni", "Ni", "Ni", "Ni", "Ni", "Ni", "Ni", "Ni", "Ni", "Ni", "Ni", "Ni", "Ni", "Ni", "Ni", "Ni", "Ni", "Ni", "Ni", "Ni", "Ni", "Ni", "Ni", "Ni", "Ni", "Ni", "Ni", "Ni", "Ni", "Ni", "Ni", "Ni", "Ni", "Ni", "Ni", "Ni", "Ni", "Ni", "Ni", "Ni", "Ni", "Ni", "Ni", "Ni", "Ni", "Ni", "Ni", "Ni", "Ni"], "cell": [[7.378801, -2.4596, 0.0], [2.4596, 7.378801, 0.0], [0.0, 0.0, 17.910358]], "positions": [[7.440753, 2.481685, 14.490384], [2.401467, 2.464454, 14.490384], [2.470125, 4.872627, 14.490384], [4.92111, 2.47307, 14.270208], [7.372094, 0.073512, 14.490384], [8.627154, 3.716359, 16.165516], [3.704799, 3.686226, 16.165516], [6.13742, 1.259913, 16.165516], [1.215066, 1.22978, 16.165516], [8.61051, 1.243269, 16.227133], [7.38071, -2.446131, 0.010575], [7.368825, 0.003515, 0.010575], [7.370756, 2.484954, 0.010575], [2.471463, 2.461185, 0.010575], [2.473394, 4.942624, 0.010575], [1.215066, 1.22978, 1.765991], [8.61051, 1.243269, 1.704374], [8.627154, 3.716359, 1.765991], [3.704799, 3.686226, 1.765991], [6.13742, 1.259913, 1.765991], [2.401467, 2.464454, 3.441123], [2.470125, 4.872627, 3.441123], [7.38071, -2.446131, 3.661299], [7.372094, 0.073512, 3.441123], [7.440753, 2.481685, 3.441123], [2.750388, 5.713415, 12.396301], [7.091832, -0.767276, 12.396301], [6.599965, 2.761948, 12.396301], [8.61051, 1.243269, 12.616478], [3.242254, 2.184191, 12.396301], [6.909568, 1.00253, 10.72117], [1.472448, 2.001927, 10.72117], [8.369771, 2.944212, 10.72117], [2.932652, 3.943609, 10.72117], [7.38071, -2.446131, 10.659552], [8.61051, 1.243269, 8.965753], [3.184296, 2.223574, 8.965753], [2.711005, 5.655456, 8.965753], [7.131214, -0.709317, 8.965753], [6.657924, 2.722565, 8.965753], [2.932652, 3.943609, 7.210337], [4.92111, 2.47307, 7.271954], [6.909568, 1.00253, 7.210337], [1.472448, 2.001927, 7.210337], [8.369771, 2.944212, 7.210337], [7.091832, -0.767276, 5.535205], [6.599965, 2.761948, 5.535205], [8.61051, 1.243269, 5.315029], [3.242254, 2.184191, 5.535205], [2.750388, 5.713415, 5.535205], [2.521552, 0.022085, 14.490384], [7.320667, 4.924054, 14.490384], [4.929725, -0.046574, 14.490384], [7.38071, -2.446131, 14.270208], [4.912494, 4.992713, 14.490384], [3.707953, 1.256759, 16.165516], [6.164399, -1.232974, 16.165516], [3.67782, 6.179113, 16.165516], [6.134266, 3.68938, 16.165516], [3.69131, -1.216331, 16.227133], [4.92111, 2.47307, 0.010575], [4.909225, 4.922716, 0.010575], [2.451556, 0.025354, 0.010575], [7.390664, 4.920785, 0.010575], [4.932995, 0.023423, 0.010575], [6.134266, 3.68938, 1.765991], [3.69131, -1.216331, 1.704374], [3.707953, 1.256759, 1.765991], [6.164399, -1.232974, 1.765991], [3.67782, 6.179113, 1.765991], [7.320667, 4.924054, 3.441123], [4.929725, -0.046574, 3.441123], [4.92111, 2.47307, 3.661299], [4.912494, 4.992713, 3.441123], [2.521552, 0.022085, 3.441123], [5.209988, 0.794214, 12.396301], [4.632232, 4.151925, 12.396301], [1.680764, 0.302347, 12.396301], [3.69131, -1.216331, 12.616478], [8.161455, 4.643792, 12.396301], [4.449968, 5.921731, 10.72117], [6.391649, 4.461528, 10.72117], [3.450571, 0.484611, 10.72117], [5.392252, -0.975592, 10.72117], [4.92111, 2.47307, 10.659552], [3.69131, -1.216331, 8.965753], [8.103496, 4.683174, 8.965753], [5.170605, 0.736255, 8.965753], [4.671614, 4.209884, 8.965753], [1.738723, 0.262965, 8.965753], [5.392252, -0.975592, 7.210337], [7.38071, -2.446131, 7.271954], [4.449968, 5.921731, 7.210337], [6.391649, 4.461528, 7.210337], [3.450571, 0.484611, 7.210337], [4.632232, 4.151925, 5.535205], [1.680764, 0.302347, 5.535205], [3.69131, -1.216331, 5.315029], [8.161455, 4.643792, 5.535205], [5.209988, 0.794214, 5.535205]]}, "relaxed_by_dft_angstrom": {"symbols": ["Ni", "Ni", "Ni", "Ni", "Ni", "Ni", "Ni", "Ni", "Ni", "Ni", "Ni", "Ni", "Ni", "Ni", "Ni", "Ni", "Ni", "Ni", "Ni", "Ni", "Ni", "Ni", "Ni", "Ni", "Ni", "Ni", "Ni", "Ni", "Ni", "Ni", "Ni", "Ni", "Ni", "Ni", "Ni", "Ni", "Ni", "Ni", "Ni", "Ni", "Ni", "Ni", "Ni", "Ni", "Ni", "Ni", "Ni", "Ni", "Ni", "Ni", "Ni", "Ni", "Ni", "Ni", "Ni", "Ni", "Ni", "Ni", "Ni", "Ni", "Ni", "Ni", "Ni", "Ni", "Ni", "Ni", "Ni", "Ni", "Ni", "Ni", "Ni", "Ni", "Ni", "Ni", "Ni", "Ni", "Ni", "Ni", "Ni", "Ni", "Ni", "Ni", "Ni", "Ni", "Ni", "Ni", "Ni", "Ni", "Ni", "Ni", "Ni", "Ni", "Ni", "Ni", "Ni", "Ni", "Ni", "Ni", "Ni", "Ni"], "cell": [[7.378801, -2.4596, 0.0], [2.4596, 7.378801, 0.0], [0.0, 0.0, 17.910358]], "positions": [[7.438631, 2.476388, 14.48722], [2.403589, 2.469751, 14.48722], [2.464828, 4.874749, 14.48722], [4.92111, 2.47307, 14.270593], [7.377391, 0.07139, 14.48722], [8.626785, 3.713868, 16.164908], [3.702307, 3.686595, 16.164908], [6.139912, 1.259544, 16.164908], [1.215434, 1.232271, 16.164908], [8.61051, 1.24327, 16.226609], [7.38071, -2.446131, 0.010574], [7.368129, 0.004478, 0.010574], [7.371718, 2.485651, 0.010574], [2.470501, 2.460488, 0.010574], [2.474091, 4.941661, 0.010574], [1.215434, 1.232271, 1.766598], [8.61051, 1.24327, 1.704898], [8.626785, 3.713868, 1.766598], [3.702307, 3.686595, 1.766598], [6.139912, 1.259544, 1.766598], [2.403589, 2.469751, 3.444287], [2.464828, 4.874749, 3.444287], [7.38071, -2.446131, 3.660914], [7.377391, 0.07139, 3.444287], [7.438631, 2.476388, 3.444287], [2.744877, 5.714895, 12.399466], [7.097343, -0.768756, 12.399466], [6.598485, 2.756437, 12.399466], [8.61051, 1.24327, 12.616093], [3.243735, 2.189702, 12.399466], [6.907353, 1.003731, 10.721777], [1.471248, 1.999712, 10.721777], [8.370971, 2.946427, 10.721777], [2.934866, 3.942408, 10.721777], [7.38071, -2.446131, 10.660077], [8.61051, 1.24327, 8.965753], [3.184647, 2.222439, 8.965753], [2.71214, 5.655807, 8.965753], [7.13008, -0.709668, 8.965753], [6.657572, 2.7237, 8.965753], [2.934866, 3.942408, 7.209729], [4.92111, 2.47307, 7.27143], [6.907353, 1.003731, 7.209729], [1.471248, 1.999712, 7.209729], [8.370971, 2.946427, 7.209729], [7.097343, -0.768756, 5.532041], [6.598485, 2.756437, 5.532041], [8.61051, 1.24327, 5.315414], [3.243735, 2.189702, 5.532041], [2.744877, 5.714895, 5.532041], [2.51943, 0.016788, 14.48722], [7.322789, 4.929351, 14.48722], [4.924429, -0.044452, 14.48722], [7.38071, -2.446131, 14.270593], [4.917791, 4.990591, 14.48722], [3.707585, 1.254267, 16.164908], [6.161908, -1.232606, 16.164908], [3.680312, 6.178745, 16.164908], [6.134635, 3.691872, 16.164908], [3.69131, -1.216331, 16.226609], [4.92111, 2.47307, 0.010574], [4.908528, 4.923678, 0.010574], [2.452518, 0.026051, 0.010574], [7.389702, 4.920088, 0.010574], [4.933691, 0.022461, 0.010574], [6.134635, 3.691872, 1.766598], [3.69131, -1.216331, 1.704898], [3.707585, 1.254267, 1.766598], [6.161908, -1.232606, 1.766598], [3.680312, 6.178745, 1.766598], [7.322789, 4.929351, 3.444287], [4.924429, -0.044452, 3.444287], [4.92111, 2.47307, 3.660914], [4.917791, 4.990591, 3.444287], [2.51943, 0.016788, 3.444287], [5.204477, 0.795695, 12.399466], [4.637742, 4.150444, 12.399466], [1.679284, 0.296837, 12.399466], [3.69131, -1.216331, 12.616093], [8.162935, 4.649302, 12.399466], [4.447753, 5.922931, 10.721777], [6.390448, 4.459313, 10.721777], [3.451771, 0.486826, 10.721777], [5.394467, -0.976792, 10.721777], [4.92111, 2.47307, 10.660077], [3.69131, -1.216331, 8.965753], [8.103848, 4.68204, 8.965753], [5.17174, 0.736607, 8.965753], [4.670479, 4.209532, 8.965753], [1.738372, 0.264099, 8.965753], [5.394467, -0.976792, 7.209729], [7.38071, -2.446131, 7.27143], [4.447753, 5.922931, 7.209729], [6.390448, 4.459313, 7.209729], [3.451771, 0.486826, 7.209729], [4.637742, 4.150444, 5.532041], [1.679284, 0.296837, 5.532041], [3.69131, -1.216331, 5.315414], [8.162935, 4.649302, 5.532041], [5.204477, 0.795695, 5.532041]]}}, {"cell": "Σ5(100) twist boundary with one C", "site": "interstitial, with like sites only 2.49 Å apart, 6 neighbours at 1.89–1.98 Å and the next at 2.47", "energy_from_the_grain_eV": -0.813, "dft_version": "0.2.0", "k_mesh": [4, 4, 2], "energy_eV": -584770.5134846467, "stress_GPa": [[1.3593, -0.0412, 0.186], [-0.0412, 1.1336, 0.229], [0.186, 0.229, -0.7041]], "total_site_moment_bohr_magnetons": 78.86, "start_made_by": "relaxation in the learned potential PET-OMat", "start_angstrom": {"symbols": ["Ni", "Ni", "Ni", "Ni", "Ni", "Ni", "Ni", "Ni", "Ni", "Ni", "Ni", "Ni", "Ni", "Ni", "Ni", "Ni", "Ni", "Ni", "Ni", "Ni", "Ni", "Ni", "Ni", "Ni", "Ni", "Ni", "Ni", "Ni", "Ni", "Ni", "Ni", "Ni", "Ni", "Ni", "Ni", "Ni", "Ni", "Ni", "Ni", "Ni", "Ni", "Ni", "Ni", "Ni", "Ni", "Ni", "Ni", "Ni", "Ni", "Ni", "Ni", "Ni", "Ni", "Ni", "Ni", "Ni", "Ni", "Ni", "Ni", "Ni", "Ni", "Ni", "Ni", "Ni", "Ni", "Ni", "Ni", "Ni", "Ni", "Ni", "Ni", "Ni", "Ni", "Ni", "Ni", "Ni", "Ni", "Ni", "Ni", "Ni", "Ni", "Ni", "Ni", "Ni", "Ni", "Ni", "Ni", "Ni", "Ni", "Ni", "Ni", "Ni", "Ni", "Ni", "Ni", "Ni", "Ni", "Ni", "Ni", "Ni", "C"], "cell": [[7.378801, -2.4596, 0.0], [2.4596, 7.378801, 0.0], [0.0, 0.0, 17.910358]], "positions": [[7.364937, 2.461076, 14.550725], [2.370496, 2.421678, 14.48232], [2.383975, 4.87368, 14.504863], [4.89497, 2.470614, 14.28704], [7.321098, 0.050808, 14.506772], [8.573634, 3.719686, 16.21268], [3.647691, 3.668845, 16.173959], [6.080071, 1.239481, 16.19992], [1.171513, 1.217922, 16.185865], [8.563172, 1.21716, 16.249162], [7.333158, -2.453723, 0.028328], [7.318325, -0.009663, 0.027107], [7.323594, 2.474149, 0.022322], [2.424868, 2.447094, 0.023597], [2.426133, 4.92531, 0.022985], [1.170961, 1.223993, 1.778091], [8.567544, 1.226336, 1.714068], [8.581112, 3.704607, 1.774377], [3.655468, 3.674914, 1.783345], [6.093078, 1.248364, 1.77101], [2.361038, 2.45164, 3.467625], [2.414236, 4.871865, 3.44476], [7.358537, -2.445676, 3.664257], [7.327081, 0.068757, 3.454549], [7.397338, 2.456681, 3.434038], [2.848806, 5.743253, 12.418097], [7.142308, -0.756365, 12.382941], [6.658903, 2.762575, 12.386362], [8.657542, 1.171551, 12.59201], [3.311913, 2.217851, 12.398314], [6.944886, 1.000827, 10.692301], [1.528328, 2.016322, 10.695778], [8.434343, 2.959135, 10.688992], [3.012129, 3.950574, 10.700041], [7.440615, -2.416148, 10.646471], [8.664908, 1.260875, 8.958173], [3.239274, 2.23781, 8.954098], [2.765473, 5.674491, 8.962115], [7.175544, -0.69553, 8.952521], [6.710541, 2.740361, 8.958791], [2.981929, 3.96231, 7.205333], [4.971893, 2.485817, 7.265436], [6.954335, 1.022754, 7.206587], [1.519651, 2.01968, 7.211318], [8.421317, 2.96512, 7.203372], [7.15077, -0.758094, 5.547513], [6.642458, 2.782705, 5.533234], [8.631417, 1.258118, 5.319028], [3.283697, 2.214568, 5.532392], [2.800321, 5.725742, 5.513662], [2.473836, -0.018611, 14.512728], [7.258778, 4.939622, 14.507753], [4.871652, -0.038148, 14.499434], [7.37447, -2.403711, 14.308813], [4.840209, 4.976978, 14.486733], [3.659173, 1.240595, 16.181096], [6.109054, -1.236807, 16.182669], [3.626912, 6.159888, 16.18644], [6.071607, 3.686125, 16.190975], [3.638714, -1.232049, 16.242797], [4.869177, 2.459154, 0.028587], [4.856688, 4.908717, 0.025828], [2.406071, 0.01227, 0.024993], [7.338591, 4.913162, 0.028617], [4.878628, 0.003943, 0.034287], [6.088762, 3.682437, 1.777257], [3.646018, -1.234524, 1.719138], [3.660426, 1.245885, 1.779249], [6.116356, -1.24522, 1.785593], [3.633563, 6.167882, 1.771535], [7.280159, 4.907484, 3.467769], [4.875381, -0.049356, 3.446618], [4.899032, 2.473787, 3.664571], [4.86586, 4.987336, 3.455295], [2.477664, -0.001557, 3.43688], [5.264766, 0.80388, 12.416128], [4.717691, 4.162685, 12.375335], [1.732954, 0.356418, 12.404791], [3.705098, -1.190608, 12.613396], [8.198205, 4.69744, 12.417213], [4.503599, 5.953557, 10.706203], [6.435337, 4.487764, 10.695904], [3.505629, 0.511649, 10.720005], [5.436548, -0.952616, 10.709598], [4.983327, 2.479917, 10.649047], [3.746474, -1.191338, 8.954133], [8.15699, 4.700599, 8.962241], [5.217375, 0.756963, 8.948347], [4.723873, 4.227454, 8.957038], [1.791955, 0.280414, 8.954984], [5.439725, -0.959099, 7.201199], [7.429581, -2.43621, 7.266671], [4.493912, 5.940947, 7.206558], [6.440465, 4.478488, 7.21251], [3.499792, 0.505313, 7.197732], [4.692193, 4.160733, 5.548437], [1.720199, 0.321099, 5.534164], [3.712818, -1.203414, 5.318343], [8.205306, 4.671585, 5.532118], [5.259983, 0.809598, 5.513523], [8.482836, 2.96453, 13.098662]]}, "relaxed_by_dft_angstrom": {"symbols": ["Ni", "Ni", "Ni", "Ni", "Ni", "Ni", "Ni", "Ni", "Ni", "Ni", "Ni", "Ni", "Ni", "Ni", "Ni", "Ni", "Ni", "Ni", "Ni", "Ni", "Ni", "Ni", "Ni", "Ni", "Ni", "Ni", "Ni", "Ni", "Ni", "Ni", "Ni", "Ni", "Ni", "Ni", "Ni", "Ni", "Ni", "Ni", "Ni", "Ni", "Ni", "Ni", "Ni", "Ni", "Ni", "Ni", "Ni", "Ni", "Ni", "Ni", "Ni", "Ni", "Ni", "Ni", "Ni", "Ni", "Ni", "Ni", "Ni", "Ni", "Ni", "Ni", "Ni", "Ni", "Ni", "Ni", "Ni", "Ni", "Ni", "Ni", "Ni", "Ni", "Ni", "Ni", "Ni", "Ni", "Ni", "Ni", "Ni", "Ni", "Ni", "Ni", "Ni", "Ni", "Ni", "Ni", "Ni", "Ni", "Ni", "Ni", "Ni", "Ni", "Ni", "Ni", "Ni", "Ni", "Ni", "Ni", "Ni", "Ni", "C"], "cell": [[7.378801, -2.4596, 0.0], [2.4596, 7.378801, 0.0], [0.0, 0.0, 17.910358]], "positions": [[7.363174, 2.445879, 14.566809], [2.363809, 2.415263, 14.477969], [2.392362, 4.870129, 14.515142], [4.889275, 2.466701, 14.288837], [7.317888, 0.042816, 14.50927], [8.570859, 3.714139, 16.223176], [3.648427, 3.661687, 16.177866], [6.072822, 1.230922, 16.204986], [1.167162, 1.210575, 16.181908], [8.561042, 1.209632, 16.253915], [7.330833, -2.457647, 0.028171], [7.31532, -0.016506, 0.028238], [7.319252, 2.469237, 0.025426], [2.421964, 2.443095, 0.02296], [2.425224, 4.919866, 0.024713], [1.166416, 1.219662, 1.77951], [8.563074, 1.219677, 1.714174], [8.577285, 3.70063, 1.774197], [3.651785, 3.671941, 1.785393], [6.087202, 1.244409, 1.770533], [2.3548, 2.445507, 3.470499], [2.407496, 4.86877, 3.444663], [7.354511, -2.44796, 3.663737], [7.318137, 0.066109, 3.455105], [7.392227, 2.450801, 3.432134], [2.840095, 5.746502, 12.407366], [7.152881, -0.745727, 12.379823], [6.659404, 2.785114, 12.388125], [8.656263, 1.201436, 12.589792], [3.306086, 2.230251, 12.392781], [6.947909, 1.009126, 10.695542], [1.528613, 2.020894, 10.694086], [8.427839, 2.969511, 10.671109], [3.011573, 3.958209, 10.697078], [7.445216, -2.410049, 10.640993], [8.668476, 1.262503, 8.956906], [3.242099, 2.240573, 8.954878], [2.766477, 5.677478, 8.959941], [7.180482, -0.689747, 8.949883], [6.710041, 2.742117, 8.954128], [2.986073, 3.964314, 7.203958], [4.97755, 2.486388, 7.263881], [6.958984, 1.024562, 7.203367], [1.524922, 2.02274, 7.212226], [8.424426, 2.967781, 7.200998], [7.159755, -0.758168, 5.549959], [6.649124, 2.788422, 5.532735], [8.635536, 1.258403, 5.318909], [3.28932, 2.217118, 5.53062], [2.808288, 5.726366, 5.509911], [2.470425, -0.026819, 14.51399], [7.260919, 4.918298, 14.501065], [4.872557, -0.051292, 14.495371], [7.369617, -2.418314, 14.30215], [4.846011, 4.969632, 14.494969], [3.655886, 1.236478, 16.177615], [6.108439, -1.242323, 16.17986], [3.630558, 6.154528, 16.19285], [6.067899, 3.677778, 16.198573], [3.643491, -1.240674, 16.240734], [4.864241, 2.451335, 0.032211], [4.856572, 4.904096, 0.026689], [2.403571, 0.010296, 0.023443], [7.337144, 4.91088, 0.031505], [4.87392, -0.002126, 0.036576], [6.084129, 3.678152, 1.779597], [3.641263, -1.239824, 1.71991], [3.654861, 1.242675, 1.77937], [6.112061, -1.248834, 1.788576], [3.629507, 6.165154, 1.769922], [7.273183, 4.900635, 3.472161], [4.866902, -0.053017, 3.447531], [4.895233, 2.471201, 3.664045], [4.857077, 4.984455, 3.455337], [2.471258, -0.007021, 3.435085], [5.272624, 0.81579, 12.419552], [4.709336, 4.175051, 12.375986], [1.737485, 0.356965, 12.403358], [3.713442, -1.190422, 12.610823], [8.201425, 4.711678, 12.396054], [4.508267, 5.957595, 10.702441], [6.433893, 4.495681, 10.688625], [3.50713, 0.514718, 10.723385], [5.442122, -0.942824, 10.703985], [4.987515, 2.484434, 10.651083], [3.751397, -1.185541, 8.951575], [8.159021, 4.705523, 8.957618], [5.218766, 0.763381, 8.947732], [4.724211, 4.230434, 8.95542], [1.797303, 0.282318, 8.954691], [5.444615, -0.955818, 7.201746], [7.4367, -2.434689, 7.266425], [4.49778, 5.943151, 7.205171], [6.442767, 4.482541, 7.211829], [3.503932, 0.507195, 7.194954], [4.699045, 4.161816, 5.550693], [1.727891, 0.324131, 5.53523], [3.71728, -1.202351, 5.317959], [8.211375, 4.67598, 5.531356], [5.269688, 0.810798, 5.50815], [8.479227, 3.000597, 13.145279]]}}, {"cell": "Σ5(100) twist boundary with one C", "site": "interstitial, with like sites only 2.41 Å apart, 6 neighbours at 1.87–1.99 Å and the next at 2.44", "energy_from_the_grain_eV": -0.571, "dft_version": "0.2.0", "k_mesh": [4, 4, 2], "energy_eV": -584770.2681826573, "stress_GPa": [[0.6285, 0.0291, 0.0463], [0.0291, 0.5561, 0.0577], [0.0463, 0.0577, -0.8356]], "total_site_moment_bohr_magnetons": 78.54, "start_made_by": "relaxation in the learned potential PET-OMat", "start_angstrom": {"symbols": ["Ni", "Ni", "Ni", "Ni", "Ni", "Ni", "Ni", "Ni", "Ni", "Ni", "Ni", "Ni", "Ni", "Ni", "Ni", "Ni", "Ni", "Ni", "Ni", "Ni", "Ni", "Ni", "Ni", "Ni", "Ni", "Ni", "Ni", "Ni", "Ni", "Ni", "Ni", "Ni", "Ni", "Ni", "Ni", "Ni", "Ni", "Ni", "Ni", "Ni", "Ni", "Ni", "Ni", "Ni", "Ni", "Ni", "Ni", "Ni", "Ni", "Ni", "Ni", "Ni", "Ni", "Ni", "Ni", "Ni", "Ni", "Ni", "Ni", "Ni", "Ni", "Ni", "Ni", "Ni", "Ni", "Ni", "Ni", "Ni", "Ni", "Ni", "Ni", "Ni", "Ni", "Ni", "Ni", "Ni", "Ni", "Ni", "Ni", "Ni", "Ni", "Ni", "Ni", "Ni", "Ni", "Ni", "Ni", "Ni", "Ni", "Ni", "Ni", "Ni", "Ni", "Ni", "Ni", "Ni", "Ni", "Ni", "Ni", "Ni", "C"], "cell": [[7.378801, -2.4596, 0.0], [2.4596, 7.378801, 0.0], [0.0, 0.0, 17.910358]], "positions": [[7.44037, 2.491818, 14.5052], [2.406427, 2.482718, 14.512094], [2.46973, 4.882215, 14.504971], [4.917465, 2.48054, 14.294833], [7.381924, 0.08423, 14.506], [8.630589, 3.729363, 16.176715], [3.706537, 3.697554, 16.185068], [6.144037, 1.271363, 16.182695], [1.219515, 1.240201, 16.176587], [8.613599, 1.25679, 16.238757], [7.388104, -2.432845, 0.022057], [7.382985, 0.014588, 0.019387], [7.383971, 2.499166, 0.020838], [2.468736, 2.470857, 0.018452], [2.472557, 4.958067, 0.016841], [1.23119, 1.245054, 1.782069], [8.619558, 1.258867, 1.7294], [8.633798, 3.730869, 1.771916], [3.683067, 3.715457, 1.749865], [6.169951, 1.257006, 1.752021], [2.429147, 2.451614, 3.530879], [2.440896, 4.901149, 3.455761], [7.383854, -2.438758, 3.662094], [7.422056, 0.067287, 3.442915], [7.442482, 2.526488, 3.50546], [2.71406, 5.721175, 12.419517], [7.076274, -0.75666, 12.423889], [6.574587, 2.762474, 12.429584], [8.593659, 1.250361, 12.639433], [3.221305, 2.190527, 12.424829], [6.880368, 1.017073, 10.745581], [1.451419, 2.005323, 10.750847], [8.341244, 2.950575, 10.753331], [2.913029, 3.947311, 10.75179], [7.351128, -2.443055, 10.697163], [8.577358, 1.254826, 9.008619], [3.162041, 2.247067, 8.989348], [2.682919, 5.660882, 9.00227], [7.12058, -0.714595, 9.013274], [6.620194, 2.751636, 8.985974], [2.863038, 3.964061, 7.281194], [4.885775, 2.584081, 7.094933], [6.911248, 1.00467, 7.283722], [1.492825, 1.993261, 7.229757], [8.292962, 2.964795, 7.21863], [7.175663, -0.809948, 5.548686], [6.103659, 3.676278, 5.131207], [8.617563, 1.249386, 5.360257], [3.774305, 1.27895, 5.167908], [2.676169, 5.746182, 5.577988], [2.523945, 0.030488, 14.499731], [7.322334, 4.943388, 14.510476], [4.930375, -0.033989, 14.504725], [7.37666, -2.435693, 14.287023], [4.92232, 4.999071, 14.510549], [3.711813, 1.264577, 16.183162], [6.169094, -1.218466, 16.178685], [3.681929, 6.190334, 16.174271], [6.138632, 3.702628, 16.185474], [3.694839, -1.202236, 16.238937], [4.926018, 2.484773, 0.028587], [4.911968, 4.942153, 0.019904], [2.453373, 0.029605, 0.017876], [7.397752, 4.941739, 0.017044], [4.940066, 0.029627, 0.02226], [6.159512, 3.726772, 1.748671], [3.693181, -1.204938, 1.729072], [3.691755, 1.245312, 1.750328], [6.171022, -1.216382, 1.776035], [3.686856, 6.185933, 1.781326], [7.345558, 4.974435, 3.449879], [4.949048, -0.02206, 3.484174], [4.921307, 2.489301, 3.41526], [4.894461, 4.98362, 3.510114], [2.508889, 0.000718, 3.459488], [5.179021, 0.803868, 12.418463], [4.608139, 4.156425, 12.433359], [1.659687, 0.297055, 12.420846], [3.674892, -1.209108, 12.637291], [8.138093, 4.661529, 12.421565], [4.420493, 5.921857, 10.752133], [6.364301, 4.463213, 10.75441], [3.430938, 0.495435, 10.742005], [5.374639, -0.962788, 10.742377], [4.895855, 2.485001, 10.691603], [3.660976, -1.229268, 9.020386], [8.090134, 4.690172, 9.005546], [5.145898, 0.775068, 8.997506], [4.643315, 4.198819, 8.980755], [1.705967, 0.259286, 9.017157], [5.391518, -0.938671, 7.204259], [7.368529, -2.446311, 7.322568], [4.4172, 5.854216, 7.217439], [6.396845, 4.500352, 7.281665], [3.383446, 0.454346, 7.311365], [3.734013, 3.680516, 5.146455], [1.655778, 0.242925, 5.574079], [3.644515, -1.249941, 5.340123], [8.180288, 4.697709, 5.565264], [6.143121, 1.300076, 5.101674], [5.094536, 0.811852, 6.600238]]}, "relaxed_by_dft_angstrom": {"symbols": ["Ni", "Ni", "Ni", "Ni", "Ni", "Ni", "Ni", "Ni", "Ni", "Ni", "Ni", "Ni", "Ni", "Ni", "Ni", "Ni", "Ni", "Ni", "Ni", "Ni", "Ni", "Ni", "Ni", "Ni", "Ni", "Ni", "Ni", "Ni", "Ni", "Ni", "Ni", "Ni", "Ni", "Ni", "Ni", "Ni", "Ni", "Ni", "Ni", "Ni", "Ni", "Ni", "Ni", "Ni", "Ni", "Ni", "Ni", "Ni", "Ni", "Ni", "Ni", "Ni", "Ni", "Ni", "Ni", "Ni", "Ni", "Ni", "Ni", "Ni", "Ni", "Ni", "Ni", "Ni", "Ni", "Ni", "Ni", "Ni", "Ni", "Ni", "Ni", "Ni", "Ni", "Ni", "Ni", "Ni", "Ni", "Ni", "Ni", "Ni", "Ni", "Ni", "Ni", "Ni", "Ni", "Ni", "Ni", "Ni", "Ni", "Ni", "Ni", "Ni", "Ni", "Ni", "Ni", "Ni", "Ni", "Ni", "Ni", "Ni", "C"], "cell": [[7.378801, -2.4596, 0.0], [2.4596, 7.378801, 0.0], [0.0, 0.0, 17.910358]], "positions": [[7.443984, 2.494991, 14.504121], [2.408008, 2.484484, 14.512216], [2.473031, 4.88231, 14.505522], [4.919831, 2.481929, 14.294561], [7.385569, 0.086937, 14.505777], [8.631621, 3.732254, 16.173368], [3.708295, 3.699239, 16.183324], [6.145005, 1.272599, 16.180108], [1.220613, 1.240242, 16.17502], [8.615793, 1.258794, 16.237231], [7.387559, -2.431594, 0.018357], [7.384159, 0.013906, 0.013112], [7.385758, 2.50125, 0.017738], [2.46934, 2.472493, 0.015726], [2.473277, 4.962189, 0.011815], [1.226607, 1.245843, 1.78291], [8.619342, 1.260965, 1.724447], [8.63884, 3.735875, 1.770361], [3.683241, 3.719392, 1.743886], [6.170421, 1.258174, 1.742683], [2.434531, 2.458608, 3.513412], [2.445053, 4.899734, 3.458711], [7.380117, -2.434986, 3.670844], [7.416694, 0.073806, 3.442697], [7.435455, 2.525482, 3.48314], [2.710406, 5.718486, 12.41907], [7.075099, -0.757937, 12.426926], [6.572325, 2.759573, 12.431472], [8.593153, 1.250349, 12.638832], [3.221524, 2.187771, 12.427138], [6.881215, 1.01552, 10.748996], [1.453145, 2.004651, 10.753728], [8.337861, 2.948065, 10.754016], [2.91377, 3.945181, 10.754101], [7.350415, -2.445544, 10.701923], [8.578325, 1.253216, 9.015147], [3.160202, 2.245126, 8.990228], [2.683831, 5.658523, 9.009253], [7.123157, -0.717775, 9.025105], [6.620993, 2.747378, 8.984624], [2.86982, 3.962094, 7.283146], [4.887805, 2.568536, 7.096438], [6.912483, 0.992494, 7.286728], [1.482395, 1.99221, 7.247936], [8.309382, 2.956507, 7.237164], [7.165538, -0.800692, 5.564953], [6.088912, 3.699616, 5.124015], [8.614703, 1.247956, 5.360598], [3.77694, 1.26644, 5.154638], [2.671243, 5.741822, 5.591221], [2.527417, 0.033882, 14.498384], [7.323805, 4.945499, 14.509451], [4.934464, -0.033646, 14.504868], [7.378019, -2.435127, 14.284735], [4.923675, 5.00111, 14.510437], [3.712493, 1.266341, 16.181548], [6.171549, -1.216475, 16.175653], [3.68287, 6.192173, 16.171666], [6.1408, 3.703937, 16.183773], [3.696436, -1.199956, 16.237315], [4.926792, 2.486483, 0.022562], [4.912644, 4.943455, 0.016478], [2.451146, 0.03058, 0.013594], [7.400588, 4.944665, 0.011421], [4.941083, 0.031117, 0.019895], [6.160113, 3.729242, 1.739441], [3.692458, -1.204008, 1.725938], [3.689635, 1.24867, 1.741181], [6.171113, -1.217393, 1.778492], [3.686292, 6.187192, 1.783714], [7.340901, 4.969111, 3.453041], [4.946212, -0.011759, 3.463824], [4.922448, 2.491848, 3.40557], [4.899341, 4.981205, 3.500837], [2.506387, 0.008384, 3.454666], [5.17717, 0.802717, 12.41829], [4.605014, 4.155499, 12.435954], [1.659112, 0.291989, 12.421168], [3.673273, -1.210527, 12.638018], [8.135284, 4.659404, 12.420324], [4.419207, 5.917541, 10.751167], [6.361382, 4.46082, 10.757849], [3.428337, 0.492333, 10.746733], [5.373841, -0.963831, 10.745342], [4.89504, 2.485358, 10.691803], [3.65957, -1.232798, 9.025789], [8.087238, 4.686395, 9.016605], [5.143609, 0.770246, 9.011215], [4.645302, 4.196664, 8.980043], [1.708144, 0.257422, 9.026149], [5.38975, -0.951853, 7.23459], [7.367801, -2.447571, 7.329759], [4.419316, 5.871036, 7.228908], [6.398361, 4.494479, 7.281354], [3.386158, 0.45215, 7.310116], [3.721409, 3.667044, 5.14241], [1.644398, 0.248983, 5.576794], [3.657488, -1.238031, 5.345938], [8.184805, 4.693812, 5.574609], [6.149541, 1.321858, 5.097647], [5.094746, 0.790484, 6.57064]]}}, {"cell": "Σ5(100) twist boundary with one C", "site": "interstitial, 6 neighbours at 1.83–1.89 Å and the next at 3.11", "energy_from_the_grain_eV": -0.518, "dft_version": "0.2.0", "k_mesh": [4, 4, 2], "energy_eV": -584770.2082472075, "stress_GPa": [[0.5602, -0.0, -0.0], [-0.0, 0.5602, 0.0], [-0.0, 0.0, -1.0773]], "total_site_moment_bohr_magnetons": 78.33, "start_made_by": "relaxation in the learned potential PET-OMat", "start_angstrom": {"symbols": ["Ni", "Ni", "Ni", "Ni", "Ni", "Ni", "Ni", "Ni", "Ni", "Ni", "Ni", "Ni", "Ni", "Ni", "Ni", "Ni", "Ni", "Ni", "Ni", "Ni", "Ni", "Ni", "Ni", "Ni", "Ni", "Ni", "Ni", "Ni", "Ni", "Ni", "Ni", "Ni", "Ni", "Ni", "Ni", "Ni", "Ni", "Ni", "Ni", "Ni", "Ni", "Ni", "Ni", "Ni", "Ni", "Ni", "Ni", "Ni", "Ni", "Ni", "Ni", "Ni", "Ni", "Ni", "Ni", "Ni", "Ni", "Ni", "Ni", "Ni", "Ni", "Ni", "Ni", "Ni", "Ni", "Ni", "Ni", "Ni", "Ni", "Ni", "Ni", "Ni", "Ni", "Ni", "Ni", "Ni", "Ni", "Ni", "Ni", "Ni", "Ni", "Ni", "Ni", "Ni", "Ni", "Ni", "Ni", "Ni", "Ni", "Ni", "Ni", "Ni", "Ni", "Ni", "Ni", "Ni", "Ni", "Ni", "Ni", "Ni", "C"], "cell": [[7.378801, -2.4596, 0.0], [2.4596, 7.378801, 0.0], [0.0, 0.0, 17.910358]], "positions": [[7.480465, 2.455685, 14.542024], [2.364811, 2.496157, 14.542024], [2.499538, 4.885256, 14.490914], [4.922638, 2.475921, 14.375386], [7.345737, 0.066587, 14.490914], [8.640699, 3.715246, 16.187028], [3.703442, 3.702537, 16.19563], [6.141833, 1.249306, 16.19563], [1.204576, 1.236597, 16.187028], [8.612038, 1.246121, 16.259458], [7.382238, -2.443279, 0.030796], [7.368464, 0.004036, 0.032211], [7.374152, 2.488197, 0.029653], [2.471124, 2.463645, 0.029653], [2.476813, 4.947806, 0.032211], [1.216871, 1.234599, 1.780401], [8.612038, 1.246121, 1.716185], [8.628404, 3.717243, 1.780401], [3.704069, 3.688234, 1.778319], [6.141206, 1.263609, 1.778319], [2.403993, 2.471904, 3.449264], [2.466691, 4.875375, 3.449324], [7.382238, -2.443279, 3.667093], [7.378583, 0.076467, 3.449324], [7.441283, 2.479939, 3.449264], [2.651693, 5.724912, 12.378497], [7.193583, -0.77307, 12.378497], [6.71304, 2.818373, 12.432656], [8.612038, 1.246121, 12.622311], [3.132237, 2.133469, 12.432656], [6.952269, 0.998227, 10.697775], [1.48632, 1.974804, 10.686664], [8.358955, 2.977039, 10.686664], [2.893006, 3.953615, 10.697775], [7.382238, -2.443279, 10.624157], [8.612038, 1.246121, 8.945098], [3.190006, 2.22006, 8.958549], [2.709033, 5.656989, 8.939293], [7.136243, -0.705147, 8.939293], [6.655269, 2.731782, 8.958549], [2.93708, 3.942074, 7.200425], [4.922638, 2.475921, 7.265376], [6.908195, 1.009768, 7.200425], [1.475775, 2.004074, 7.198181], [8.369501, 2.947768, 7.198181], [7.098863, -0.765231, 5.529742], [6.597508, 2.760611, 5.528088], [8.612038, 1.246121, 5.313707], [3.247769, 2.191231, 5.528088], [2.746413, 5.717074, 5.529742], [2.513303, 0.052821, 14.490914], [7.331973, 4.899021, 14.490914], [4.902403, -0.081906, 14.542024], [7.382238, -2.443279, 14.276175], [4.942874, 5.033748, 14.542024], [3.696023, 1.256726, 16.19563], [6.161961, -1.242141, 16.187028], [3.683314, 6.193983, 16.187028], [6.149253, 3.695117, 16.19563], [3.692838, -1.213479, 16.259458], [4.922638, 2.475921, 0.026882], [4.910362, 4.927435, 0.029653], [2.450752, 0.030096, 0.032211], [7.394524, 4.921746, 0.032211], [4.934913, 0.024407, 0.029653], [6.13495, 3.69449, 1.778319], [3.692838, -1.213479, 1.716185], [3.710327, 1.257353, 1.778319], [6.163959, -1.229846, 1.780401], [3.681317, 6.181688, 1.780401], [7.322092, 4.931868, 3.449324], [4.926656, -0.042724, 3.449264], [4.922638, 2.475921, 3.663649], [4.91862, 4.994566, 3.449264], [2.523184, 0.019975, 3.449324], [5.26509, 0.68552, 12.432656], [4.580186, 4.266322, 12.432656], [1.673646, 0.204977, 12.378497], [3.692838, -1.213479, 12.622311], [8.171629, 4.746865, 12.378497], [4.421521, 5.912239, 10.686664], [6.400332, 4.505552, 10.697775], [3.444943, 0.44629, 10.697775], [5.423756, -0.960396, 10.686664], [4.922638, 2.475921, 10.649797], [3.692838, -1.213479, 8.945098], [8.103707, 4.689527, 8.939293], [5.178499, 0.74329, 8.958549], [4.666777, 4.208552, 8.958549], [1.74157, 0.262316, 8.939293], [5.394485, -0.970942, 7.198181], [7.382238, -2.443279, 7.258607], [4.450792, 5.922784, 7.198181], [6.388791, 4.461478, 7.200425], [3.456484, 0.490365, 7.200425], [4.637948, 4.15079, 5.528088], [1.681484, 0.299697, 5.529742], [3.692838, -1.213479, 5.313707], [8.163791, 4.652145, 5.529742], [5.207328, 0.801052, 5.528088], [4.922638, 2.475921, 12.533472]]}, "relaxed_by_dft_angstrom": {"symbols": ["Ni", "Ni", "Ni", "Ni", "Ni", "Ni", "Ni", "Ni", "Ni", "Ni", "Ni", "Ni", "Ni", "Ni", "Ni", "Ni", "Ni", "Ni", "Ni", "Ni", "Ni", "Ni", "Ni", "Ni", "Ni", "Ni", "Ni", "Ni", "Ni", "Ni", "Ni", "Ni", "Ni", "Ni", "Ni", "Ni", "Ni", "Ni", "Ni", "Ni", "Ni", "Ni", "Ni", "Ni", "Ni", "Ni", "Ni", "Ni", "Ni", "Ni", "Ni", "Ni", "Ni", "Ni", "Ni", "Ni", "Ni", "Ni", "Ni", "Ni", "Ni", "Ni", "Ni", "Ni", "Ni", "Ni", "Ni", "Ni", "Ni", "Ni", "Ni", "Ni", "Ni", "Ni", "Ni", "Ni", "Ni", "Ni", "Ni", "Ni", "Ni", "Ni", "Ni", "Ni", "Ni", "Ni", "Ni", "Ni", "Ni", "Ni", "Ni", "Ni", "Ni", "Ni", "Ni", "Ni", "Ni", "Ni", "Ni", "Ni", "C"], "cell": [[7.378801, -2.4596, 0.0], [2.4596, 7.378801, 0.0], [0.0, 0.0, 17.910358]], "positions": [[7.476387, 2.463972, 14.54449], [2.368889, 2.487871, 14.54449], [2.494001, 4.882125, 14.493113], [4.922638, 2.475921, 14.37366], [7.351274, 0.069717, 14.493113], [8.640079, 3.716481, 16.188841], [3.700209, 3.701144, 16.198697], [6.145067, 1.250699, 16.198697], [1.205196, 1.235362, 16.188841], [8.612038, 1.246121, 16.259079], [7.382238, -2.443279, 0.033044], [7.369273, 0.004479, 0.032337], [7.373498, 2.488424, 0.031292], [2.471778, 2.463418, 0.031292], [2.476003, 4.947363, 0.032337], [1.216572, 1.234533, 1.780726], [8.612038, 1.246121, 1.716763], [8.628704, 3.71731, 1.780726], [3.704344, 3.688708, 1.779735], [6.140932, 1.263134, 1.779735], [2.40276, 2.472284, 3.449557], [2.467417, 4.875079, 3.450496], [7.382238, -2.443279, 3.667297], [7.377859, 0.076763, 3.450496], [7.442515, 2.479558, 3.449557], [2.671364, 5.72154, 12.382366], [7.173912, -0.769697, 12.382366], [6.717761, 2.803912, 12.423084], [8.612038, 1.246121, 12.620759], [3.127515, 2.14793, 12.423084], [6.950913, 0.995441, 10.694825], [1.481803, 1.977595, 10.683715], [8.363473, 2.974247, 10.683715], [2.894363, 3.956401, 10.694825], [7.382238, -2.443279, 10.62727], [8.612038, 1.246121, 8.943965], [3.186743, 2.220913, 8.955461], [2.708909, 5.658481, 8.939897], [7.136367, -0.706638, 8.939897], [6.658533, 2.730929, 8.955461], [2.936172, 3.942392, 7.199709], [4.922638, 2.475921, 7.26701], [6.909104, 1.009451, 7.199709], [1.476596, 2.003737, 7.199252], [8.36868, 2.948106, 7.199252], [7.100171, -0.764996, 5.531038], [6.597117, 2.761996, 5.527294], [8.612038, 1.246121, 5.314425], [3.248159, 2.189846, 5.527294], [2.745104, 5.716838, 5.531038], [2.516434, 0.047285, 14.493113], [7.328842, 4.904558, 14.493113], [4.910688, -0.077828, 14.54449], [7.382238, -2.443279, 14.276536], [4.934587, 5.029671, 14.54449], [3.697415, 1.253492, 16.198697], [6.163197, -1.24152, 16.188841], [3.682078, 6.193363, 16.188841], [6.14786, 3.69835, 16.198697], [3.692838, -1.213479, 16.259079], [4.922638, 2.475921, 0.028003], [4.910135, 4.926781, 0.031292], [2.451196, 0.029286, 0.032337], [7.39408, 4.922557, 0.032337], [4.935141, 0.025061, 0.031292], [6.135425, 3.694215, 1.779735], [3.692838, -1.213479, 1.716763], [3.709851, 1.257627, 1.779735], [6.164026, -1.230145, 1.780726], [3.68125, 6.181987, 1.780726], [7.321796, 4.931142, 3.450496], [4.926275, -0.043956, 3.449557], [4.922638, 2.475921, 3.664284], [4.919001, 4.995799, 3.449557], [2.52348, 0.0207, 3.450496], [5.250629, 0.680798, 12.423084], [4.594647, 4.271044, 12.423084], [1.677019, 0.224647, 12.382366], [3.692838, -1.213479, 12.620759], [8.168256, 4.727195, 12.382366], [4.424312, 5.916756, 10.683715], [6.403118, 4.504196, 10.694825], [3.442158, 0.447646, 10.694825], [5.420964, -0.964914, 10.683715], [4.922638, 2.475921, 10.639826], [3.692838, -1.213479, 8.943965], [8.105197, 4.68965, 8.939897], [5.177646, 0.740026, 8.955461], [4.66763, 4.211816, 8.955461], [1.740078, 0.262192, 8.939897], [5.394822, -0.970121, 7.199252], [7.382238, -2.443279, 7.258067], [4.450453, 5.921963, 7.199252], [6.389108, 4.462387, 7.199709], [3.456167, 0.489455, 7.199709], [4.636563, 4.1504, 5.527294], [1.681721, 0.298388, 5.531038], [3.692838, -1.213479, 5.314425], [8.163555, 4.653455, 5.531038], [5.208713, 0.801442, 5.527294], [4.922638, 2.475921, 12.534783]]}}], "run_times": ["r²SCAN equation of state in the DFT code (1 atoms): 30 s on 16 vCPUs (AMD EPYC).", "vibrations with the learned potential PET-OMat (108 atoms): 71 s on 16 vCPUs (AMD EPYC).", "search for sites, and vibrations, with the learned potential PET-OMat, 4 runs (88 to 108 atoms): 147 to 304 s each on 16 vCPUs (AMD EPYC, Intel Xeon).", "r²SCAN relaxation, 4 runs (100 to 109 atoms): 260 to 1,078 s each on 16 vCPUs (AMD EPYC, Intel Xeon).", "search for the boundary's structure with the learned potential PET-OMat, 3 runs (88 to 100 atoms): 43 to 80 s each on 16 vCPUs (AMD EPYC, Intel Xeon).", "r²SCAN relaxation, 10 runs (88 to 101 atoms): 182 to 4,353 s each on 60 vCPUs (AMD EPYC, Intel Xeon)."]}